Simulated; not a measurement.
{"material": "Cu in Pt at 500 K", "family": "solutes at the grain boundaries of a chip's metals", "design": {"metal": "Pt", "solute": "Cu", "kelvin": 500}, "subject": "A solute's segregation to high-angle grain boundaries of a metal", "method": "The DFT code: r²SCAN with PAW at 420 eV and Gaussian smearing of 0.2 eV, extrapolated to none, with spin where the host is Ni, and a starting spin on solutes that may keep one. One solute lies in a cube of 108 atoms, or at one of three high-angle boundaries in a periodic bicrystal of 88 to 100. The learned potential PET-OMat (or PET-MAD, for O and F in Ni) picks up to four sites at each, and DFT relaxes them. The boundaries' widths, the harmonic vibrations and the thermal expansion come from such a potential. White and Coghlan's isotherm combines the sites. Each energy is corrected, from DFT's stress, for the strain that the cell would release if the grain could swell or the boundary widen. The boundary's stiffness is the potential's.", "check_against_measurements": {"summary": "Fourteen pairs, eleven in Cu or Ni and one each in Al, Pt and Nb, were compared with tracer diffusion, Auger spectra, microanalysis and boundary energies (among them Divinski and co-workers' on Ag, Bi, Ge and Ni in Cu), whose methods can differ by 0.3 eV, and by 0.9 for Fe in Cu. The change between two solutes, which was tested only in Cu and Ni, was 0.28 eV off, against 0.46 for predicting no change (in Cu alone, 0.27 against 0.34), with 17 of 18 large changes in the right direction, and our values were on average 0.2 eV too strong, and up to 0.5, or 0.7 for Co in Nb, a metal that isn't offered because one of our boundaries in it is unsound. The measured values were about 0.6 of ours, so the error grows with the strength, and none stronger than −1.1 eV was checked outside Fe. In Fe, which isn't offered, ten pairs did worse than predicting no change (0.55 against 0.35). Six more pairs, whose measurements are probably only bounds, came out 0.2 to 0.7 eV stronger than those, and nothing checks a solute in Ag, the deepest site or the added volume. The clean boundaries' energies, which the reports print, failed a check against hot metals (0.92 J/m² in Cu, against 0.63).", "properties": {"free energy of segregation to the boundaries": {"bar": "missed, with an error in a change of 0.28 eV on the fourteen pairs that we picked after seeing the measurements and before calculating, which is just at the bar and beats the 0.46 of predicting no change, and of 0.47 eV, with 12 of 18 large changes in the right direction, under the rules as first written, where predicting no change gives 0.39", "least_change_taken_as_resolved": "0.55 eV"}}, "failed": {"a clean boundary's energy": "an error in a change of 0.60 in the logarithm, against a bar of 0.30 and 0.50 for predicting no change"}}, "limits": "Three ordered boundaries stand for a polycrystal's. The sites fill independently, so solutes neither attract nor repel one another, beyond their own images 7 to 10 Å away. Whether the solute would dissolve or precipitate isn't tested. A site is set aside if the boundary rebuilds around it and stays so without the solute. In the small cell one grain can slide about 1 Å towards a solute. Such sites are kept, and their number is rough. A solute with no preference comes out near −0.05 eV, since the sites that are counted can make several monolayers. A solute with spin starts from one state in each cell, and no lower one is sought. In test cells of non-magnetic metals, of which only Cu's had a grain boundary, other starts lowered none by more than 0.13 eV, except Co in Au (0.7 eV).", "values": [{"property": "volume that one dissolved atom adds", "value": -3.268, "unit": "Å³"}, {"property": "free energy of segregation to the boundaries", "value": 0.078, "unit": "eV"}, {"property": "segregation energy at the deepest site that was calculated", "value": -0.037, "unit": "eV"}], "free_energy_of_segregation_eV_by_kelvin": {"400": 0.063, "500": 0.078, "600": 0.093, "700": 0.107, "800": 0.12, "900": 0.132}, "report": "Pt is fcc here, with a = 3.940 Å and a bulk modulus of 272 GPa.\nIn the grain, Cu (in place of one Pt, 12 neighbours at 2.75 Å and the next at 3.94) changes the volume by -3.27 Å³, or -21% of one Pt atom's. The learned potential PET-OMat relaxed that cell, and r²SCAN relaxed it further.\nThe energy to move one Cu from the grain to each site, without vibrations, so that a negative one attracts it. The learned potential PET-OMat picked and first relaxed these sites, and r²SCAN in the DFT code relaxed them further wherever its forces asked for that. A site's number names a place in that clean boundary, and is the same for every solute in this metal. Its count can take in other sites that are nearly alike.\n  Σ5(210) tilt, clean 0.95 J/m² at 0 K:\n    +0.01 eV, counted as 17.3 sites/nm² (in place of one Pt, 0.0 Å from site 8, 12 neighbours at 2.64–2.85 Å and the next at 3.88)\n    +0.04 eV, counted as 5.8 sites/nm² (in place of one Pt, 0.1 Å from site 2, 10 neighbours at 2.43–3.02 Å and the next at 3.71)\n    +0.08 eV, counted as 5.8 sites/nm² (in place of one Pt, 0.2 Å from site 1, 10 neighbours at 2.41–2.95 Å and the next at 3.72)\n    +0.29 eV, counted as 5.8 sites/nm² (interstitial, 7 neighbours at 2.45–2.55 Å and the next at 2.90)\n  Σ9(221) tilt, clean 0.64 J/m² at 0 K:\n    -0.04 eV, counted as 4.3 sites/nm² (in place of one Pt, 0.0 Å from site 8, with like sites only 2.78 Å apart, 12 neighbours at 2.67–2.81 Å and the next at 3.89)\n    +0.05 eV, counted as 4.3 sites/nm² (in place of one Pt, 0.0 Å from site 5, with like sites only 2.76 Å apart, 12 neighbours at 2.73–2.86 Å and the next at 3.82)\n    +0.15 eV, counted as 8.6 sites/nm² (in place of one Pt, 0.0 Å from site 10, with like sites only 2.77 Å apart, 12 neighbours at 2.70–2.79 Å and the next at 3.88)\n  Σ5(100) twist, clean 0.62 J/m² at 0 K:\n    -0.03 eV, counted as 2.6 sites/nm² (in place of one Pt, 0.0 Å from site 4, 12 neighbours at 2.72–2.73 Å and the next at 3.95)\n    -0.01 eV, counted as 20.6 sites/nm² (in place of one Pt, 0.0 Å from site 3, with like sites only 2.73 Å apart, 12 neighbours at 2.68–2.94 Å and the next at 3.87)\n    +0.27 eV, counted as 20.6 sites/nm² (in place of one Pt, 0.0 Å from site 1, with like sites only 2.56 Å apart, 10 neighbours at 2.50–2.85 Å and the next at 3.54)\nTo the three boundaries together, at 500 K and a quarter of a monolayer, the free energy of segregation is +0.08 eV. It would be -0.01 without the vibrations and thermal expansion, which are the learned potential's, on the structures that it relaxed.", "cells": [{"cell": "clean grain", "k_mesh": [6, 6, 6], "energy_eV": -1353972.806777636, "stress_GPa": [[-0.2623, 0.0, -0.0], [0.0, -0.2623, 0.0], [-0.0, 0.0, -0.2623]], "total_site_moment_bohr_magnetons": 0.0, "start_made_by": "the ideal lattice", "start_angstrom": {"symbols": ["Pt", "Pt", "Pt", "Pt", "Pt", "Pt", "Pt", "Pt", "Pt", "Pt", "Pt", "Pt", "Pt", "Pt", "Pt", "Pt", "Pt", "Pt", "Pt", "Pt", "Pt", "Pt", "Pt", "Pt", "Pt", "Pt", "Pt", "Pt", "Pt", "Pt", "Pt", "Pt", "Pt", "Pt", "Pt", "Pt", "Pt", "Pt", "Pt", "Pt", "Pt", "Pt", "Pt", "Pt", "Pt", "Pt", "Pt", "Pt", "Pt", "Pt", "Pt", "Pt", "Pt", "Pt", "Pt", "Pt", "Pt", "Pt", "Pt", "Pt", "Pt", "Pt", "Pt", "Pt", "Pt", "Pt", "Pt", "Pt", "Pt", "Pt", "Pt", "Pt", "Pt", "Pt", "Pt", "Pt", "Pt", "Pt", "Pt", "Pt", "Pt", "Pt", "Pt", "Pt", "Pt", "Pt", "Pt", "Pt", "Pt", "Pt", "Pt", "Pt", "Pt", "Pt", "Pt", "Pt", "Pt", "Pt", "Pt", "Pt", "Pt", "Pt", "Pt", "Pt", "Pt", "Pt", "Pt", "Pt"], "cell": [[11.8194, 0.0, 0.0], [0.0, 11.8194, 0.0], [0.0, 0.0, 11.8194]], "positions": [[0.0, 0.0, 0.0], [0.0, 1.9699, 1.9699], [1.9699, 0.0, 1.9699], [1.9699, 1.9699, 0.0], [0.0, 0.0, 3.9398], [0.0, 1.9699, 5.9097], [1.9699, 0.0, 5.9097], [1.9699, 1.9699, 3.9398], [0.0, 0.0, 7.8796], [0.0, 1.9699, 9.8495], [1.9699, 0.0, 9.8495], [1.9699, 1.9699, 7.8796], [0.0, 3.9398, 0.0], [0.0, 5.9097, 1.9699], [1.9699, 3.9398, 1.9699], [1.9699, 5.9097, 0.0], [0.0, 3.9398, 3.9398], [0.0, 5.9097, 5.9097], [1.9699, 3.9398, 5.9097], [1.9699, 5.9097, 3.9398], [0.0, 3.9398, 7.8796], [0.0, 5.9097, 9.8495], [1.9699, 3.9398, 9.8495], [1.9699, 5.9097, 7.8796], [0.0, 7.8796, 0.0], [0.0, 9.8495, 1.9699], [1.9699, 7.8796, 1.9699], [1.9699, 9.8495, 0.0], [0.0, 7.8796, 3.9398], [0.0, 9.8495, 5.9097], [1.9699, 7.8796, 5.9097], [1.9699, 9.8495, 3.9398], [0.0, 7.8796, 7.8796], [0.0, 9.8495, 9.8495], [1.9699, 7.8796, 9.8495], [1.9699, 9.8495, 7.8796], [3.9398, 0.0, 0.0], [3.9398, 1.9699, 1.9699], [5.9097, 0.0, 1.9699], [5.9097, 1.9699, 0.0], [3.9398, 0.0, 3.9398], [3.9398, 1.9699, 5.9097], [5.9097, 0.0, 5.9097], [5.9097, 1.9699, 3.9398], [3.9398, 0.0, 7.8796], [3.9398, 1.9699, 9.8495], [5.9097, 0.0, 9.8495], [5.9097, 1.9699, 7.8796], [3.9398, 3.9398, 0.0], [3.9398, 5.9097, 1.9699], [5.9097, 3.9398, 1.9699], [5.9097, 5.9097, 0.0], [3.9398, 3.9398, 3.9398], [3.9398, 5.9097, 5.9097], [5.9097, 3.9398, 5.9097], [5.9097, 5.9097, 3.9398], [3.9398, 3.9398, 7.8796], [3.9398, 5.9097, 9.8495], [5.9097, 3.9398, 9.8495], [5.9097, 5.9097, 7.8796], [3.9398, 7.8796, 0.0], [3.9398, 9.8495, 1.9699], [5.9097, 7.8796, 1.9699], [5.9097, 9.8495, 0.0], [3.9398, 7.8796, 3.9398], [3.9398, 9.8495, 5.9097], [5.9097, 7.8796, 5.9097], [5.9097, 9.8495, 3.9398], [3.9398, 7.8796, 7.8796], [3.9398, 9.8495, 9.8495], [5.9097, 7.8796, 9.8495], [5.9097, 9.8495, 7.8796], [7.8796, 0.0, 0.0], [7.8796, 1.9699, 1.9699], [9.8495, 0.0, 1.9699], [9.8495, 1.9699, 0.0], [7.8796, 0.0, 3.9398], [7.8796, 1.9699, 5.9097], [9.8495, 0.0, 5.9097], [9.8495, 1.9699, 3.9398], [7.8796, 0.0, 7.8796], [7.8796, 1.9699, 9.8495], [9.8495, 0.0, 9.8495], [9.8495, 1.9699, 7.8796], [7.8796, 3.9398, 0.0], [7.8796, 5.9097, 1.9699], [9.8495, 3.9398, 1.9699], [9.8495, 5.9097, 0.0], [7.8796, 3.9398, 3.9398], [7.8796, 5.9097, 5.9097], [9.8495, 3.9398, 5.9097], [9.8495, 5.9097, 3.9398], [7.8796, 3.9398, 7.8796], [7.8796, 5.9097, 9.8495], [9.8495, 3.9398, 9.8495], [9.8495, 5.9097, 7.8796], [7.8796, 7.8796, 0.0], [7.8796, 9.8495, 1.9699], [9.8495, 7.8796, 1.9699], [9.8495, 9.8495, 0.0], [7.8796, 7.8796, 3.9398], [7.8796, 9.8495, 5.9097], [9.8495, 7.8796, 5.9097], [9.8495, 9.8495, 3.9398], [7.8796, 7.8796, 7.8796], [7.8796, 9.8495, 9.8495], [9.8495, 7.8796, 9.8495], [9.8495, 9.8495, 7.8796]]}, "relaxed_by_dft_angstrom": {"symbols": ["Pt", "Pt", "Pt", "Pt", "Pt", "Pt", "Pt", "Pt", "Pt", "Pt", "Pt", "Pt", "Pt", "Pt", "Pt", "Pt", "Pt", "Pt", "Pt", "Pt", "Pt", "Pt", "Pt", "Pt", "Pt", "Pt", "Pt", "Pt", "Pt", "Pt", "Pt", "Pt", "Pt", "Pt", "Pt", "Pt", "Pt", "Pt", "Pt", "Pt", "Pt", "Pt", "Pt", "Pt", "Pt", "Pt", "Pt", "Pt", "Pt", "Pt", "Pt", "Pt", "Pt", "Pt", "Pt", "Pt", "Pt", "Pt", "Pt", "Pt", "Pt", "Pt", "Pt", "Pt", "Pt", "Pt", "Pt", "Pt", "Pt", "Pt", "Pt", "Pt", "Pt", "Pt", "Pt", "Pt", "Pt", "Pt", "Pt", "Pt", "Pt", "Pt", "Pt", "Pt", "Pt", "Pt", "Pt", "Pt", "Pt", "Pt", "Pt", "Pt", "Pt", "Pt", "Pt", "Pt", "Pt", "Pt", "Pt", "Pt", "Pt", "Pt", "Pt", "Pt", "Pt", "Pt", "Pt", "Pt"], "cell": [[11.8194, 0.0, 0.0], [0.0, 11.8194, 0.0], [0.0, 0.0, 11.8194]], "positions": [[-0.0, -0.0, -0.0], [-0.0, 1.9699, 1.9699], [1.9699, -0.0, 1.9699], [1.9699, 1.9699, -0.0], [-0.0, -0.0, 3.9398], [-0.0, 1.9699, 5.9097], [1.9699, -0.0, 5.9097], [1.9699, 1.9699, 3.9398], [-0.0, -0.0, 7.8796], [-0.0, 1.9699, 9.8495], [1.9699, -0.0, 9.8495], [1.9699, 1.9699, 7.8796], [-0.0, 3.9398, -0.0], [-0.0, 5.9097, 1.9699], [1.9699, 3.9398, 1.9699], [1.9699, 5.9097, -0.0], [-0.0, 3.9398, 3.9398], [-0.0, 5.9097, 5.9097], [1.9699, 3.9398, 5.9097], [1.9699, 5.9097, 3.9398], [-0.0, 3.9398, 7.8796], [-0.0, 5.9097, 9.8495], [1.9699, 3.9398, 9.8495], [1.9699, 5.9097, 7.8796], [-0.0, 7.8796, -0.0], [-0.0, 9.8495, 1.9699], [1.9699, 7.8796, 1.9699], [1.9699, 9.8495, -0.0], [-0.0, 7.8796, 3.9398], [-0.0, 9.8495, 5.9097], [1.9699, 7.8796, 5.9097], [1.9699, 9.8495, 3.9398], [-0.0, 7.8796, 7.8796], [-0.0, 9.8495, 9.8495], [1.9699, 7.8796, 9.8495], [1.9699, 9.8495, 7.8796], [3.9398, -0.0, -0.0], [3.9398, 1.9699, 1.9699], [5.9097, -0.0, 1.9699], [5.9097, 1.9699, -0.0], [3.9398, -0.0, 3.9398], [3.9398, 1.9699, 5.9097], [5.9097, -0.0, 5.9097], [5.9097, 1.9699, 3.9398], [3.9398, -0.0, 7.8796], [3.9398, 1.9699, 9.8495], [5.9097, -0.0, 9.8495], [5.9097, 1.9699, 7.8796], [3.9398, 3.9398, -0.0], [3.9398, 5.9097, 1.9699], [5.9097, 3.9398, 1.9699], [5.9097, 5.9097, -0.0], [3.9398, 3.9398, 3.9398], [3.9398, 5.9097, 5.9097], [5.9097, 3.9398, 5.9097], [5.9097, 5.9097, 3.9398], [3.9398, 3.9398, 7.8796], [3.9398, 5.9097, 9.8495], [5.9097, 3.9398, 9.8495], [5.9097, 5.9097, 7.8796], [3.9398, 7.8796, -0.0], [3.9398, 9.8495, 1.9699], [5.9097, 7.8796, 1.9699], [5.9097, 9.8495, -0.0], [3.9398, 7.8796, 3.9398], [3.9398, 9.8495, 5.9097], [5.9097, 7.8796, 5.9097], [5.9097, 9.8495, 3.9398], [3.9398, 7.8796, 7.8796], [3.9398, 9.8495, 9.8495], [5.9097, 7.8796, 9.8495], [5.9097, 9.8495, 7.8796], [7.8796, -0.0, -0.0], [7.8796, 1.9699, 1.9699], [9.8495, -0.0, 1.9699], [9.8495, 1.9699, -0.0], [7.8796, -0.0, 3.9398], [7.8796, 1.9699, 5.9097], [9.8495, -0.0, 5.9097], [9.8495, 1.9699, 3.9398], [7.8796, -0.0, 7.8796], [7.8796, 1.9699, 9.8495], [9.8495, -0.0, 9.8495], [9.8495, 1.9699, 7.8796], [7.8796, 3.9398, -0.0], [7.8796, 5.9097, 1.9699], [9.8495, 3.9398, 1.9699], [9.8495, 5.9097, -0.0], [7.8796, 3.9398, 3.9398], [7.8796, 5.9097, 5.9097], [9.8495, 3.9398, 5.9097], [9.8495, 5.9097, 3.9398], [7.8796, 3.9398, 7.8796], [7.8796, 5.9097, 9.8495], [9.8495, 3.9398, 9.8495], [9.8495, 5.9097, 7.8796], [7.8796, 7.8796, -0.0], [7.8796, 9.8495, 1.9699], [9.8495, 7.8796, 1.9699], [9.8495, 9.8495, -0.0], [7.8796, 7.8796, 3.9398], [7.8796, 9.8495, 5.9097], [9.8495, 7.8796, 5.9097], [9.8495, 9.8495, 3.9398], [7.8796, 7.8796, 7.8796], [7.8796, 9.8495, 9.8495], [9.8495, 7.8796, 9.8495], [9.8495, 9.8495, 7.8796]]}}, {"cell": "grain with one Cu", "site": "in place of one Pt, 12 neighbours at 2.75 Å and the next at 3.94", "energy_from_the_grain_eV": 0.0, "k_mesh": [6, 6, 6], "energy_eV": -1348067.8020159097, "stress_GPa": [[0.2752, -0.0, -0.0], [-0.0, 0.2752, -0.0], [-0.0, -0.0, 0.2752]], "total_site_moment_bohr_magnetons": 0.0, "start_made_by": "relaxation in the learned potential PET-OMat", "start_angstrom": {"symbols": ["Cu", "Pt", "Pt", "Pt", "Pt", "Pt", "Pt", "Pt", "Pt", "Pt", "Pt", "Pt", "Pt", "Pt", "Pt", "Pt", "Pt", "Pt", "Pt", "Pt", "Pt", "Pt", "Pt", "Pt", "Pt", "Pt", "Pt", "Pt", "Pt", "Pt", "Pt", "Pt", "Pt", "Pt", "Pt", "Pt", "Pt", "Pt", "Pt", "Pt", "Pt", "Pt", "Pt", "Pt", "Pt", "Pt", "Pt", "Pt", "Pt", "Pt", "Pt", "Pt", "Pt", "Pt", "Pt", "Pt", "Pt", "Pt", "Pt", "Pt", "Pt", "Pt", "Pt", "Pt", "Pt", "Pt", "Pt", "Pt", "Pt", "Pt", "Pt", "Pt", "Pt", "Pt", "Pt", "Pt", "Pt", "Pt", "Pt", "Pt", "Pt", "Pt", "Pt", "Pt", "Pt", "Pt", "Pt", "Pt", "Pt", "Pt", "Pt", "Pt", "Pt", "Pt", "Pt", "Pt", "Pt", "Pt", "Pt", "Pt", "Pt", "Pt", "Pt", "Pt", "Pt", "Pt", "Pt", "Pt"], "cell": [[11.8194, 0.0, 0.0], [0.0, 11.8194, 0.0], [0.0, 0.0, 11.8194]], "positions": [[0.001142, 0.002503, 0.005775], [0.001142, 1.947989, 1.951261], [1.946628, 0.002503, 1.951261], [1.946628, 1.947989, 0.005775], [0.001142, 0.002503, 3.9452], [0.001142, 1.97382, 5.915475], [1.972458, 0.002503, 5.915475], [1.963605, 1.964967, 3.934216], [0.001142, 0.002503, 7.88575], [0.001142, 1.947989, 9.879689], [1.946628, 0.002503, 9.879689], [1.963605, 1.964967, 7.896734], [0.001142, 3.941928, 0.005775], [0.001142, 5.912203, 1.977091], [1.963605, 3.930944, 1.968239], [1.972458, 5.912203, 0.005775], [0.001142, 3.946506, 3.949778], [0.001142, 5.912203, 5.915475], [1.973001, 3.938392, 5.915475], [1.973001, 5.912203, 3.941664], [0.001142, 3.946506, 7.881173], [0.001142, 5.912203, 9.853859], [1.963605, 3.930944, 9.862712], [1.973001, 5.912203, 7.889286], [0.001142, 7.882479, 0.005775], [0.001142, 9.876417, 1.951261], [1.963605, 7.893463, 1.968239], [1.946628, 9.876417, 0.005775], [0.001142, 7.877901, 3.949778], [0.001142, 9.850587, 5.915475], [1.973001, 7.886014, 5.915475], [1.963605, 9.85944, 3.934216], [0.001142, 7.877901, 7.881173], [0.001142, 9.876417, 9.879689], [1.963605, 7.893463, 9.862712], [1.963605, 9.85944, 7.896734], [3.940566, 0.002503, 0.005775], [3.929582, 1.964967, 1.968239], [5.910842, 0.002503, 1.977091], [5.910842, 1.97382, 0.005775], [3.945144, 0.002503, 3.949778], [3.937031, 1.974363, 5.915475], [5.910842, 0.002503, 5.915475], [5.910842, 1.974363, 3.941664], [3.945144, 0.002503, 7.881173], [3.929582, 1.964967, 9.862712], [5.910842, 0.002503, 9.853859], [5.910842, 1.974363, 7.889286], [3.945144, 3.946506, 0.005775], [3.937031, 5.912203, 1.977635], [5.910842, 3.938392, 1.977635], [5.910842, 5.912203, 0.005775], [3.936435, 3.937796, 3.941068], [3.940163, 5.912203, 5.915475], [5.910842, 3.941525, 5.915475], [5.910842, 5.912203, 3.944797], [3.936435, 3.937796, 7.889882], [3.937031, 5.912203, 9.853316], [5.910842, 3.938392, 9.853316], [5.910842, 5.912203, 7.886153], [3.945144, 7.877901, 0.005775], [3.929582, 9.85944, 1.968239], [5.910842, 7.886014, 1.977635], [5.910842, 9.850587, 0.005775], [3.936435, 7.88661, 3.941068], [3.937031, 9.850044, 5.915475], [5.910842, 7.882881, 5.915475], [5.910842, 9.850044, 3.941664], [3.936435, 7.88661, 7.889882], [3.929582, 9.85944, 9.862712], [5.910842, 7.886014, 9.853316], [5.910842, 9.850044, 7.889286], [7.881117, 0.002503, 0.005775], [7.892101, 1.964967, 1.968239], [9.875055, 0.002503, 1.951261], [9.875055, 1.947989, 0.005775], [7.876539, 0.002503, 3.949778], [7.884652, 1.974363, 5.915475], [9.849225, 0.002503, 5.915475], [9.858078, 1.964967, 3.934216], [7.876539, 0.002503, 7.881173], [7.892101, 1.964967, 9.862712], [9.875055, 0.002503, 9.879689], [9.858078, 1.964967, 7.896734], [7.876539, 3.946506, 0.005775], [7.884652, 5.912203, 1.977635], [9.858078, 3.930944, 1.968239], [9.849225, 5.912203, 0.005775], [7.885248, 3.937796, 3.941068], [7.88152, 5.912203, 5.915475], [9.848682, 3.938392, 5.915475], [9.848682, 5.912203, 3.941664], [7.885248, 3.937796, 7.889882], [7.884652, 5.912203, 9.853316], [9.858078, 3.930944, 9.862712], [9.848682, 5.912203, 7.889286], [7.876539, 7.877901, 0.005775], [7.892101, 9.85944, 1.968239], [9.858078, 7.893463, 1.968239], [9.875055, 9.876417, 0.005775], [7.885248, 7.88661, 3.941068], [7.884652, 9.850044, 5.915475], [9.848682, 7.886014, 5.915475], [9.858078, 9.85944, 3.934216], [7.885248, 7.88661, 7.889882], [7.892101, 9.85944, 9.862712], [9.858078, 7.893463, 9.862712], [9.858078, 9.85944, 7.896734]]}, "relaxed_by_dft_angstrom": {"symbols": ["Cu", "Pt", "Pt", "Pt", "Pt", "Pt", "Pt", "Pt", "Pt", "Pt", "Pt", "Pt", "Pt", "Pt", "Pt", "Pt", "Pt", "Pt", "Pt", "Pt", "Pt", "Pt", "Pt", "Pt", "Pt", "Pt", "Pt", "Pt", "Pt", "Pt", "Pt", "Pt", "Pt", "Pt", "Pt", "Pt", "Pt", "Pt", "Pt", "Pt", "Pt", "Pt", "Pt", "Pt", "Pt", "Pt", "Pt", "Pt", "Pt", "Pt", "Pt", "Pt", "Pt", "Pt", "Pt", "Pt", "Pt", "Pt", "Pt", "Pt", "Pt", "Pt", "Pt", "Pt", "Pt", "Pt", "Pt", "Pt", "Pt", "Pt", "Pt", "Pt", "Pt", "Pt", "Pt", "Pt", "Pt", "Pt", "Pt", "Pt", "Pt", "Pt", "Pt", "Pt", "Pt", "Pt", "Pt", "Pt", "Pt", "Pt", "Pt", "Pt", "Pt", "Pt", "Pt", "Pt", "Pt", "Pt", "Pt", "Pt", "Pt", "Pt", "Pt", "Pt", "Pt", "Pt", "Pt", "Pt"], "cell": [[11.8194, 0.0, 0.0], [0.0, 11.8194, 0.0], [0.0, 0.0, 11.8194]], "positions": [[0.001142, 0.002503, 0.005775], [0.001142, 1.944534, 1.947806], [1.943172, 0.002503, 1.947806], [1.943172, 1.944534, 0.005775], [0.001142, 0.002503, 3.946978], [0.001142, 1.975547, 5.915475], [1.974185, 0.002503, 5.915475], [1.961631, 1.962993, 3.932825], [0.001142, 0.002503, 7.883972], [0.001142, 1.944534, 9.883144], [1.943172, 0.002503, 9.883144], [1.961631, 1.962993, 7.898126], [0.001142, 3.943706, 0.005775], [0.001142, 5.912203, 1.978819], [1.961631, 3.929553, 1.966264], [1.974185, 5.912203, 0.005775], [0.001142, 3.948626, 3.951898], [0.001142, 5.912203, 5.915475], [1.974287, 3.938238, 5.915475], [1.974287, 5.912203, 3.94151], [0.001142, 3.948626, 7.879052], [0.001142, 5.912203, 9.852132], [1.961631, 3.929553, 9.864686], [1.974287, 5.912203, 7.88944], [0.001142, 7.8807, 0.005775], [0.001142, 9.879873, 1.947806], [1.961631, 7.894854, 1.966264], [1.943172, 9.879873, 0.005775], [0.001142, 7.87578, 3.951898], [0.001142, 9.84886, 5.915475], [1.974287, 7.886168, 5.915475], [1.961631, 9.861414, 3.932825], [0.001142, 7.87578, 7.879052], [0.001142, 9.879873, 9.883144], [1.961631, 7.894854, 9.864686], [1.961631, 9.861414, 7.898126], [3.942345, 0.002503, 0.005775], [3.928191, 1.962993, 1.966264], [5.910842, 0.002503, 1.978819], [5.910842, 1.975547, 0.005775], [3.947265, 0.002503, 3.951898], [3.936877, 1.975649, 5.915475], [5.910842, 0.002503, 5.915475], [5.910842, 1.975649, 3.94151], [3.947265, 0.002503, 7.879052], [3.928191, 1.962993, 9.864686], [5.910842, 0.002503, 9.852132], [5.910842, 1.975649, 7.88944], [3.947265, 3.948626, 0.005775], [3.936877, 5.912203, 1.978921], [5.910842, 3.938238, 1.978921], [5.910842, 5.912203, 0.005775], [3.934135, 3.935496, 3.938768], [3.940586, 5.912203, 5.915475], [5.910842, 3.941947, 5.915475], [5.910842, 5.912203, 3.945219], [3.934135, 3.935496, 7.892182], [3.936877, 5.912203, 9.85203], [5.910842, 3.938238, 9.85203], [5.910842, 5.912203, 7.885731], [3.947265, 7.87578, 0.005775], [3.928191, 9.861414, 1.966264], [5.910842, 7.886168, 1.978921], [5.910842, 9.84886, 0.005775], [3.934135, 7.88891, 3.938768], [3.936877, 9.848758, 5.915475], [5.910842, 7.882459, 5.915475], [5.910842, 9.848758, 3.94151], [3.934135, 7.88891, 7.892182], [3.928191, 9.861414, 9.864686], [5.910842, 7.886168, 9.85203], [5.910842, 9.848758, 7.88944], [7.879339, 0.002503, 0.005775], [7.893492, 1.962993, 1.966264], [9.878511, 0.002503, 1.947806], [9.878511, 1.944534, 0.005775], [7.874419, 0.002503, 3.951898], [7.884807, 1.975649, 5.915475], [9.847498, 0.002503, 5.915475], [9.860052, 1.962993, 3.932825], [7.874419, 0.002503, 7.879052], [7.893492, 1.962993, 9.864686], [9.878511, 0.002503, 9.883144], [9.860052, 1.962993, 7.898126], [7.874419, 3.948626, 0.005775], [7.884807, 5.912203, 1.978921], [9.860052, 3.929553, 1.966264], [9.847498, 5.912203, 0.005775], [7.887549, 3.935496, 3.938768], [7.881098, 5.912203, 5.915475], [9.847396, 3.938238, 5.915475], [9.847396, 5.912203, 3.94151], [7.887549, 3.935496, 7.892182], [7.884807, 5.912203, 9.85203], [9.860052, 3.929553, 9.864686], [9.847396, 5.912203, 7.88944], [7.874419, 7.87578, 0.005775], [7.893492, 9.861414, 1.966264], [9.860052, 7.894854, 1.966264], [9.878511, 9.879873, 0.005775], [7.887549, 7.88891, 3.938768], [7.884807, 9.848758, 5.915475], [9.847396, 7.886168, 5.915475], [9.860052, 9.861414, 3.932825], [7.887549, 7.88891, 7.892182], [7.893492, 9.861414, 9.864686], [9.860052, 7.894854, 9.864686], [9.860052, 9.861414, 7.898126]]}}, {"cell": "clean Σ5(210) tilt boundary", "k_mesh": [4, 4, 2], "energy_eV": -1103228.8338448205, "stress_GPa": [[5.284, 0.005, -0.0001], [0.005, 3.7323, -0.0756], [-0.0001, -0.0756, -1.5503]], "total_site_moment_bohr_magnetons": 0.0, "start_made_by": "relaxation in the learned potential PET-OMat", "start_angstrom": {"symbols": ["Pt", "Pt", "Pt", "Pt", "Pt", "Pt", "Pt", "Pt", "Pt", "Pt", "Pt", "Pt", "Pt", "Pt", "Pt", "Pt", "Pt", "Pt", "Pt", "Pt", "Pt", "Pt", "Pt", "Pt", "Pt", "Pt", "Pt", "Pt", "Pt", "Pt", "Pt", "Pt", "Pt", "Pt", "Pt", "Pt", "Pt", "Pt", "Pt", "Pt", "Pt", "Pt", "Pt", "Pt", "Pt", "Pt", "Pt", "Pt", "Pt", "Pt", "Pt", "Pt", "Pt", "Pt", "Pt", "Pt", "Pt", "Pt", "Pt", "Pt", "Pt", "Pt", "Pt", "Pt", "Pt", "Pt", "Pt", "Pt", "Pt", "Pt", "Pt", "Pt", "Pt", "Pt", "Pt", "Pt", "Pt", "Pt", "Pt", "Pt", "Pt", "Pt", "Pt", "Pt", "Pt", "Pt", "Pt", "Pt"], "cell": [[7.8796, 0.0, 0.0], [0.0, 8.809661, 0.0], [1.9699, 1.321449, 20.163874]], "positions": [[4.420425, 8.940608, 15.567156], [6.389138, 1.971275, 16.802819], [4.419363, 3.713237, 17.410833], [4.419332, 9.838997, 18.395701], [6.389177, 2.865525, 19.31274], [0.479443, 7.724606, 0.01131], [2.449308, 0.690646, 0.873755], [4.419154, 2.526835, 1.790793], [4.419123, 8.652595, 2.775661], [2.449347, 1.584896, 3.383676], [2.44816, 7.830054, 4.619339], [2.450258, 1.742711, 14.331318], [4.420389, 3.486267, 13.748027], [2.449947, 5.22453, 12.743186], [2.449637, 2.652631, 11.829232], [4.419395, 4.417099, 10.988842], [8.359043, 1.778086, 10.093247], [2.449191, 3.543902, 9.197652], [4.418948, 5.308371, 8.357262], [4.418639, 2.736472, 7.443308], [2.448196, 4.474734, 6.438467], [2.448428, 1.81346, 5.855177], [6.390325, 4.535777, 15.567156], [8.359038, 6.376106, 16.802819], [6.389263, 8.118067, 17.410833], [6.389232, 5.434167, 18.395701], [8.359077, 7.270356, 19.31274], [2.449343, 3.319776, 0.01131], [4.419208, 5.095476, 0.873755], [6.389054, 6.931665, 1.790793], [6.389023, 4.247765, 2.775661], [4.419247, 5.989726, 3.383676], [4.41806, 3.425224, 4.619339], [4.420158, 6.147541, 14.331318], [6.390289, 7.891098, 13.748027], [4.419847, 9.62936, 12.743186], [4.419537, 7.057461, 11.829232], [6.389295, 8.82193, 10.988842], [2.449343, 6.182916, 10.093247], [4.419091, 7.948732, 9.197652], [6.388848, 0.90354, 8.357262], [6.388539, 7.141302, 7.443308], [4.418096, 8.879565, 6.438467], [4.418328, 6.21829, 5.855177], [8.360225, 8.940608, 15.567156], [2.449338, 1.971275, 16.802819], [8.359163, 3.713237, 17.410833], [8.359132, 9.838997, 18.395701], [2.449377, 2.865525, 19.31274], [4.419243, 7.724606, 0.01131], [6.389108, 0.690646, 0.873755], [0.479354, 2.526835, 1.790793], [0.479323, 8.652595, 2.775661], [6.389147, 1.584896, 3.383676], [6.38796, 7.830054, 4.619339], [6.390058, 1.742711, 14.331318], [8.360189, 3.486267, 13.748027], [6.389747, 5.22453, 12.743186], [6.389437, 2.652631, 11.829232], [8.359195, 4.417099, 10.988842], [4.419243, 1.778086, 10.093247], [6.388991, 3.543902, 9.197652], [8.358748, 5.308371, 8.357262], [8.358439, 2.736472, 7.443308], [6.387996, 4.474734, 6.438467], [6.388228, 1.81346, 5.855177], [2.450525, 4.535777, 15.567156], [4.419238, 6.376106, 16.802819], [2.449463, 8.118067, 17.410833], [2.449432, 5.434167, 18.395701], [4.419277, 7.270356, 19.31274], [6.389143, 3.319776, 0.01131], [0.479408, 5.095476, 0.873755], [2.449254, 6.931665, 1.790793], [2.449223, 4.247765, 2.775661], [0.479447, 5.989726, 3.383676], [0.47826, 3.425224, 4.619339], [8.359958, 6.147541, 14.331318], [2.450489, 7.891098, 13.748027], [8.359647, 9.62936, 12.743186], [8.359337, 7.057461, 11.829232], [2.449495, 8.82193, 10.988842], [6.389143, 6.182916, 10.093247], [8.358891, 7.948732, 9.197652], [2.449048, 0.90354, 8.357262], [2.448739, 7.141302, 7.443308], [8.357896, 8.879565, 6.438467], [8.358128, 6.21829, 5.855177]]}, "relaxed_by_dft_angstrom": {"symbols": ["Pt", "Pt", "Pt", "Pt", "Pt", "Pt", "Pt", "Pt", "Pt", "Pt", "Pt", "Pt", "Pt", "Pt", "Pt", "Pt", "Pt", "Pt", "Pt", "Pt", "Pt", "Pt", "Pt", "Pt", "Pt", "Pt", "Pt", "Pt", "Pt", "Pt", "Pt", "Pt", "Pt", "Pt", "Pt", "Pt", "Pt", "Pt", "Pt", "Pt", "Pt", "Pt", "Pt", "Pt", "Pt", "Pt", "Pt", "Pt", "Pt", "Pt", "Pt", "Pt", "Pt", "Pt", "Pt", "Pt", "Pt", "Pt", "Pt", "Pt", "Pt", "Pt", "Pt", "Pt", "Pt", "Pt", "Pt", "Pt", "Pt", "Pt", "Pt", "Pt", "Pt", "Pt", "Pt", "Pt", "Pt", "Pt", "Pt", "Pt", "Pt", "Pt", "Pt", "Pt", "Pt", "Pt", "Pt", "Pt"], "cell": [[7.8796, 0.0, 0.0], [0.0, 8.809661, 0.0], [1.9699, 1.321449, 20.163874]], "positions": [[4.418885, 8.900562, 15.565268], [6.38922, 1.964491, 16.80086], [4.419169, 3.714616, 17.413106], [4.419176, 9.846449, 18.402788], [6.389084, 2.867283, 19.309547], [0.479443, 7.724607, 0.01131], [2.449401, 0.688888, 0.876948], [4.41931, 2.519383, 1.783707], [4.419316, 8.651215, 2.773388], [2.449265, 1.59168, 3.385634], [2.449701, 7.8701, 4.621226], [2.449333, 1.714236, 14.336395], [4.419274, 3.464528, 13.737968], [2.449259, 5.21137, 12.732208], [2.449268, 2.638514, 11.83629], [4.41917, 4.408812, 10.97956], [8.359043, 1.778085, 10.093247], [2.449416, 3.552189, 9.206934], [4.419317, 5.322488, 8.350204], [4.419327, 2.749631, 7.454286], [2.449311, 4.496473, 6.448527], [2.449353, 1.841935, 5.8501], [6.388785, 4.495732, 15.565268], [8.35912, 6.369321, 16.80086], [6.389069, 8.119447, 17.413106], [6.389076, 5.441619, 18.402788], [8.358984, 7.272113, 19.309547], [2.449343, 3.319776, 0.01131], [4.419301, 5.093718, 0.876948], [6.38921, 6.924213, 1.783707], [6.389216, 4.246385, 2.773388], [4.419165, 5.99651, 3.385634], [4.419601, 3.465269, 4.621226], [4.419233, 6.119067, 14.336395], [6.389174, 7.869359, 13.737968], [4.419159, 9.616201, 12.732208], [4.419168, 7.043344, 11.83629], [6.38907, 8.813643, 10.97956], [2.449343, 6.182916, 10.093247], [4.419316, 7.95702, 9.206934], [6.389217, 0.917657, 8.350204], [6.389227, 7.154462, 7.454286], [4.419211, 8.901304, 6.448527], [4.419253, 6.246765, 5.8501], [8.358685, 8.900562, 15.565268], [2.44942, 1.964491, 16.80086], [8.358969, 3.714616, 17.413106], [8.358976, 9.846449, 18.402788], [2.449284, 2.867283, 19.309547], [4.419243, 7.724607, 0.01131], [6.389201, 0.688888, 0.876948], [0.47951, 2.519383, 1.783707], [0.479516, 8.651215, 2.773388], [6.389065, 1.59168, 3.385634], [6.389501, 7.8701, 4.621226], [6.389133, 1.714236, 14.336395], [8.359074, 3.464528, 13.737968], [6.389059, 5.21137, 12.732208], [6.389068, 2.638514, 11.83629], [8.35897, 4.408812, 10.97956], [4.419243, 1.778085, 10.093247], [6.389216, 3.552189, 9.206934], [8.359117, 5.322488, 8.350204], [8.359127, 2.749631, 7.454286], [6.389111, 4.496473, 6.448527], [6.389153, 1.841935, 5.8501], [2.448985, 4.495732, 15.565268], [4.41932, 6.369321, 16.80086], [2.449269, 8.119447, 17.413106], [2.449276, 5.441619, 18.402788], [4.419184, 7.272113, 19.309547], [6.389143, 3.319776, 0.01131], [0.479501, 5.093718, 0.876948], [2.44941, 6.924213, 1.783707], [2.449416, 4.246385, 2.773388], [0.479365, 5.99651, 3.385634], [0.479801, 3.465269, 4.621226], [8.359033, 6.119067, 14.336395], [2.449374, 7.869359, 13.737968], [8.358959, 9.616201, 12.732208], [8.358968, 7.043344, 11.83629], [2.44927, 8.813643, 10.97956], [6.389143, 6.182916, 10.093247], [8.359116, 7.95702, 9.206934], [2.449417, 0.917657, 8.350204], [2.449427, 7.154462, 7.454286], [8.359011, 8.901304, 6.448527], [8.359053, 6.246765, 5.8501]]}}, {"cell": "Σ5(210) tilt boundary with one Cu", "site": "in place of one Pt, 0.0 Å from site 8, 12 neighbours at 2.64–2.85 Å and the next at 3.88", "energy_from_the_grain_eV": 0.007, "k_mesh": [4, 4, 2], "energy_eV": -1097323.8192944964, "stress_GPa": [[5.702, 0.0043, 0.0001], [0.0043, 4.291, -0.1939], [0.0001, -0.1939, -0.8079]], "total_site_moment_bohr_magnetons": 0.0, "start_made_by": "relaxation in the learned potential PET-OMat", "start_angstrom": {"symbols": ["Pt", "Pt", "Pt", "Pt", "Pt", "Pt", "Pt", "Pt", "Pt", "Pt", "Pt", "Pt", "Pt", "Pt", "Cu", "Pt", "Pt", "Pt", "Pt", "Pt", "Pt", "Pt", "Pt", "Pt", "Pt", "Pt", "Pt", "Pt", "Pt", "Pt", "Pt", "Pt", "Pt", "Pt", "Pt", "Pt", "Pt", "Pt", "Pt", "Pt", "Pt", "Pt", "Pt", "Pt", "Pt", "Pt", "Pt", "Pt", "Pt", "Pt", "Pt", "Pt", "Pt", "Pt", "Pt", "Pt", "Pt", "Pt", "Pt", "Pt", "Pt", "Pt", "Pt", "Pt", "Pt", "Pt", "Pt", "Pt", "Pt", "Pt", "Pt", "Pt", "Pt", "Pt", "Pt", "Pt", "Pt", "Pt", "Pt", "Pt", "Pt", "Pt", "Pt", "Pt", "Pt", "Pt", "Pt", "Pt"], "cell": [[7.8796, 0.0, 0.0], [0.0, 8.809661, 0.0], [1.9699, 1.321449, 20.163874]], "positions": [[4.412689, 8.911305, 15.548161], [6.393675, 1.993466, 16.79379], [4.421115, 3.738774, 17.408684], [4.423327, 9.863157, 18.396627], [6.393227, 2.882774, 19.307518], [0.482884, 7.738887, 0.011199], [2.453834, 0.70016, 0.876876], [4.422947, 2.530437, 1.787456], [4.422138, 8.661858, 2.7808], [2.450508, 1.602996, 3.386703], [2.449108, 7.88636, 4.639912], [2.446399, 1.712943, 14.309447], [4.409359, 3.444411, 13.720557], [2.44681, 5.144262, 12.727296], [2.445679, 2.627207, 11.826653], [4.397829, 4.379736, 11.002904], [8.376295, 1.77656, 10.126879], [2.44676, 3.527076, 9.260697], [4.41029, 5.308032, 8.375991], [4.409497, 2.736349, 7.482216], [2.446135, 4.485989, 6.465632], [2.44765, 1.838582, 5.8532], [6.388054, 4.544007, 15.585758], [8.35885, 6.396301, 16.795228], [6.39176, 8.147776, 17.408669], [6.391888, 5.46411, 18.408115], [8.364569, 7.287627, 19.31082], [2.452319, 3.333874, 0.012508], [4.422911, 5.107139, 0.883514], [6.392181, 6.935664, 1.789039], [6.392547, 4.255969, 2.781048], [4.422286, 6.010015, 3.395137], [4.417901, 3.480806, 4.635625], [4.402671, 6.094956, 14.330348], [6.386264, 7.842535, 13.728086], [4.39672, 9.632725, 12.725375], [4.401056, 7.038834, 11.842118], [6.386259, 8.818648, 10.987091], [2.446942, 6.16246, 10.109608], [4.408555, 7.958176, 9.223345], [6.386738, 0.905274, 8.350862], [6.387212, 7.140739, 7.469741], [4.420075, 8.893661, 6.458913], [4.416006, 6.233386, 5.864521], [8.362047, 8.910526, 15.547634], [2.452848, 1.988781, 16.791109], [8.362758, 3.738892, 17.409102], [8.361183, 9.862412, 18.397136], [2.452511, 2.880069, 19.302408], [4.422828, 7.738433, 0.012726], [6.391925, 0.700177, 0.878907], [0.481458, 2.526319, 1.77886], [0.481526, 8.660045, 2.779557], [6.39383, 1.601785, 3.391395], [6.388464, 7.874211, 4.637443], [6.385879, 1.695175, 14.333975], [8.363526, 3.444595, 13.720818], [6.386541, 5.203066, 12.726568], [6.386625, 2.631306, 11.847814], [8.374996, 4.380043, 11.003024], [4.396952, 1.777182, 10.127296], [6.386574, 3.539164, 9.240828], [8.363439, 5.307915, 8.375854], [8.364231, 2.735638, 7.481822], [6.387884, 4.486249, 6.48983], [6.385785, 1.848327, 5.858444], [2.447515, 4.484761, 15.548426], [4.426806, 6.396846, 16.795288], [2.451788, 8.141019, 17.40623], [2.45253, 5.461003, 18.398451], [4.420924, 7.287958, 19.310845], [6.393004, 3.33426, 0.012353], [0.483217, 5.106653, 0.883757], [2.452357, 6.936297, 1.789474], [2.45092, 4.256566, 2.780078], [0.482872, 6.008731, 3.395816], [0.479092, 3.474805, 4.633075], [8.369885, 6.096213, 14.33011], [2.447292, 7.867838, 13.748471], [8.376302, 9.632311, 12.725499], [8.372037, 7.039053, 11.841817], [2.446939, 8.834375, 10.996376], [6.386648, 6.191728, 10.102016], [8.364884, 7.958244, 9.223272], [2.447213, 0.910697, 8.358982], [2.447269, 7.144927, 7.466805], [8.353918, 8.894502, 6.458589], [8.357541, 6.234393, 5.864305]]}, "relaxed_by_dft_angstrom": {"symbols": ["Pt", "Pt", "Pt", "Pt", "Pt", "Pt", "Pt", "Pt", "Pt", "Pt", "Pt", "Pt", "Pt", "Pt", "Cu", "Pt", "Pt", "Pt", "Pt", "Pt", "Pt", "Pt", "Pt", "Pt", "Pt", "Pt", "Pt", "Pt", "Pt", "Pt", "Pt", "Pt", "Pt", "Pt", "Pt", "Pt", "Pt", "Pt", "Pt", "Pt", "Pt", "Pt", "Pt", "Pt", "Pt", "Pt", "Pt", "Pt", "Pt", "Pt", "Pt", "Pt", "Pt", "Pt", "Pt", "Pt", "Pt", "Pt", "Pt", "Pt", "Pt", "Pt", "Pt", "Pt", "Pt", "Pt", "Pt", "Pt", "Pt", "Pt", "Pt", "Pt", "Pt", "Pt", "Pt", "Pt", "Pt", "Pt", "Pt", "Pt", "Pt", "Pt", "Pt", "Pt", "Pt", "Pt", "Pt", "Pt"], "cell": [[7.8796, 0.0, 0.0], [0.0, 8.809661, 0.0], [1.9699, 1.321449, 20.163874]], "positions": [[4.412214, 8.89343, 15.538096], [6.393015, 2.007323, 16.789909], [4.420879, 3.743251, 17.411551], [4.421748, 9.864803, 18.387598], [6.391666, 2.883871, 19.307673], [0.482388, 7.739205, 0.005581], [2.452955, 0.701456, 0.873661], [4.423073, 2.532754, 1.789529], [4.420458, 8.664505, 2.775273], [2.450532, 1.608944, 3.383431], [2.449932, 7.894229, 4.636552], [2.447672, 1.709707, 14.309211], [4.417966, 3.436567, 13.724424], [2.447383, 5.132797, 12.732288], [2.447103, 2.625988, 11.835261], [4.395453, 4.373906, 11.015399], [8.377101, 1.777153, 10.130682], [2.44666, 3.515755, 9.272397], [4.406368, 5.305443, 8.389196], [4.409077, 2.731306, 7.484503], [2.446193, 4.47936, 6.47483], [2.447953, 1.835615, 5.850545], [6.389093, 4.572767, 15.597999], [8.353418, 6.399456, 16.79603], [6.390921, 8.157974, 17.401992], [6.391446, 5.467515, 18.412735], [8.364122, 7.289505, 19.308511], [2.451042, 3.336376, 0.014984], [4.422145, 5.109929, 0.886033], [6.391487, 6.936572, 1.785028], [6.391491, 4.255184, 2.784832], [4.423429, 6.019271, 3.397195], [4.420476, 3.495399, 4.641693], [4.395078, 6.089817, 14.328536], [6.387576, 7.83169, 13.717226], [4.392354, 9.634484, 12.72241], [4.398199, 7.039934, 11.835595], [6.386828, 8.818958, 10.98205], [2.446808, 6.159549, 10.1152], [4.403847, 7.962544, 9.215387], [6.387118, 0.903584, 8.344787], [6.387225, 7.135449, 7.469716], [4.423328, 8.888565, 6.446508], [4.411639, 6.22454, 5.871185], [8.364532, 8.893729, 15.537571], [2.45122, 1.997924, 16.786679], [8.361421, 3.744153, 17.412777], [8.361663, 9.865323, 18.389517], [2.452261, 2.880258, 19.301214], [4.421625, 7.739281, 0.005446], [6.391005, 0.701329, 0.876099], [0.481017, 2.526809, 1.781058], [0.482872, 8.661248, 2.77421], [6.393753, 1.598531, 3.389674], [6.389123, 7.863977, 4.632676], [6.386406, 1.672325, 14.333621], [8.35671, 3.436264, 13.724709], [6.387153, 5.207816, 12.730072], [6.386859, 2.631474, 11.854013], [8.377884, 4.374132, 11.015599], [4.396657, 1.777184, 10.130084], [6.387014, 3.538925, 9.249686], [8.367246, 5.305411, 8.388075], [8.365172, 2.730424, 7.484373], [6.387949, 4.48468, 6.509514], [6.386217, 1.854036, 5.856224], [2.448889, 4.483198, 15.548857], [4.429698, 6.399515, 16.795957], [2.450666, 8.144669, 17.398622], [2.451894, 5.463099, 18.39855], [4.419099, 7.289347, 19.308278], [6.392866, 3.335761, 0.015073], [0.481785, 5.108105, 0.885986], [2.45216, 6.936117, 1.786211], [2.451266, 4.260767, 2.783813], [0.480486, 6.016022, 3.396646], [0.478593, 3.488154, 4.638224], [8.379771, 6.089471, 14.328395], [2.447686, 7.867449, 13.740881], [8.381761, 9.634806, 12.722806], [8.375857, 7.040192, 11.835711], [2.447086, 8.841166, 10.992921], [6.387222, 6.197007, 10.102218], [8.370071, 7.962766, 9.215172], [2.447062, 0.911618, 8.354347], [2.447023, 7.144411, 7.466886], [8.351256, 8.889005, 6.44594], [8.361869, 6.225183, 5.869645]]}}, {"cell": "Σ5(210) tilt boundary with one Cu", "site": "in place of one Pt, 0.1 Å from site 2, 10 neighbours at 2.43–3.02 Å and the next at 3.71", "energy_from_the_grain_eV": 0.043, "k_mesh": [4, 4, 2], "energy_eV": -1097323.7759649563, "stress_GPa": [[5.6871, -0.0014, 0.0009], [-0.0014, 4.3612, -0.0185], [0.0009, -0.0185, -0.5469]], "total_site_moment_bohr_magnetons": 0.0, "start_made_by": "relaxation in the learned potential PET-OMat", "start_angstrom": {"symbols": ["Pt", "Pt", "Pt", "Pt", "Pt", "Pt", "Pt", "Pt", "Pt", "Pt", "Pt", "Pt", "Pt", "Pt", "Pt", "Pt", "Pt", "Pt", "Pt", "Pt", "Pt", "Pt", "Pt", "Pt", "Pt", "Pt", "Pt", "Pt", "Pt", "Pt", "Pt", "Pt", "Pt", "Pt", "Pt", "Pt", "Pt", "Pt", "Pt", "Pt", "Pt", "Pt", "Pt", "Pt", "Pt", "Pt", "Pt", "Pt", "Pt", "Pt", "Pt", "Pt", "Pt", "Pt", "Pt", "Pt", "Pt", "Pt", "Pt", "Pt", "Pt", "Pt", "Pt", "Pt", "Pt", "Pt", "Pt", "Cu", "Pt", "Pt", "Pt", "Pt", "Pt", "Pt", "Pt", "Pt", "Pt", "Pt", "Pt", "Pt", "Pt", "Pt", "Pt", "Pt", "Pt", "Pt", "Pt", "Pt"], "cell": [[7.8796, 0.0, 0.0], [0.0, 8.809661, 0.0], [1.9699, 1.321449, 20.163874]], "positions": [[4.416785, 8.748187, 15.547302], [6.398502, 2.044417, 16.803175], [4.420723, 3.817452, 17.399202], [4.421526, 9.931055, 18.39082], [6.382913, 2.977148, 19.303134], [0.489355, 7.811468, 4.5e-05], [2.452884, 0.776495, 0.874435], [4.416539, 2.611952, 1.780561], [4.421423, 8.74194, 2.776125], [2.451697, 1.688542, 3.381628], [2.450595, 7.872745, 4.616261], [2.465818, 1.63828, 14.353079], [4.416303, 3.432364, 13.788898], [2.464567, 5.154233, 12.755535], [2.456868, 2.580707, 11.855283], [4.416841, 4.347306, 10.992509], [8.357012, 1.709629, 10.110349], [2.446576, 3.48609, 9.218853], [4.417804, 5.260276, 8.354563], [4.417551, 2.682628, 7.462437], [2.446593, 4.419933, 6.460229], [2.449587, 1.756512, 5.856211], [6.366467, 4.489728, 15.578667], [8.36329, 6.483173, 16.773637], [6.363865, 8.202399, 17.411394], [6.366758, 5.554366, 18.342944], [8.361342, 7.36129, 19.279507], [2.45244, 3.414287, -0.012701], [4.414473, 5.177283, 0.843454], [6.392137, 7.006667, 1.757989], [6.391476, 4.337026, 2.761223], [4.427886, 6.083874, 3.366874], [4.419749, 3.475154, 4.628017], [4.418041, 6.084977, 14.446926], [6.413909, 7.792959, 13.771628], [4.416469, 9.548551, 12.749432], [4.416759, 6.97639, 11.877731], [6.38518, 8.744396, 11.006386], [2.447127, 6.11406, 10.112476], [4.41695, 7.883637, 9.235197], [6.385645, 0.850158, 8.369704], [6.387031, 7.08583, 7.459779], [4.416334, 8.820643, 6.476335], [4.416672, 6.168869, 5.843896], [8.35655, 8.958493, 15.612873], [2.445948, 2.04534, 16.802252], [8.360724, 3.836136, 17.432105], [8.361687, 9.970449, 18.426973], [2.461676, 2.976676, 19.303101], [4.415673, 7.81164, -0.000586], [6.392497, 0.778918, 0.878605], [0.487703, 2.612004, 1.780305], [0.48241, 8.740958, 2.776427], [6.392816, 1.688777, 3.383307], [6.387779, 7.882572, 4.620919], [6.366812, 1.638441, 14.353338], [8.357043, 3.375763, 13.735578], [6.368892, 5.154335, 12.754987], [6.377169, 2.580356, 11.855429], [8.356788, 4.342788, 10.992917], [4.417083, 1.710395, 10.112623], [6.387874, 3.485907, 9.21915], [8.356941, 5.260361, 8.356139], [8.357255, 2.680015, 7.460105], [6.388842, 4.420521, 6.45911], [6.385104, 1.756855, 5.858948], [2.467917, 4.496187, 15.581597], [4.419466, 6.43129, 16.850991], [2.478121, 8.204043, 17.412945], [2.475879, 5.554405, 18.345836], [4.422806, 7.35192, 19.254798], [6.392046, 3.408524, 0.014041], [0.490742, 5.177251, 0.84376], [2.452024, 7.008249, 1.769247], [2.452237, 4.342861, 2.770981], [0.476961, 6.08256, 3.367335], [0.478415, 3.473759, 4.628429], [8.35554, 6.005464, 14.342649], [2.420327, 7.792104, 13.771827], [8.356918, 9.560214, 12.748647], [8.357177, 6.979572, 11.86034], [2.448497, 8.744801, 11.005516], [6.387221, 6.114333, 10.1128], [8.357082, 7.88771, 9.227607], [2.448768, 0.851401, 8.367837], [2.448159, 7.086205, 7.460007], [8.358363, 8.822396, 6.470012], [8.358318, 6.171452, 5.844278]]}, "relaxed_by_dft_angstrom": {"symbols": ["Pt", "Pt", "Pt", "Pt", "Pt", "Pt", "Pt", "Pt", "Pt", "Pt", "Pt", "Pt", "Pt", "Pt", "Pt", "Pt", "Pt", "Pt", "Pt", "Pt", "Pt", "Pt", "Pt", "Pt", "Pt", "Pt", "Pt", "Pt", "Pt", "Pt", "Pt", "Pt", "Pt", "Pt", "Pt", "Pt", "Pt", "Pt", "Pt", "Pt", "Pt", "Pt", "Pt", "Pt", "Pt", "Pt", "Pt", "Pt", "Pt", "Pt", "Pt", "Pt", "Pt", "Pt", "Pt", "Pt", "Pt", "Pt", "Pt", "Pt", "Pt", "Pt", "Pt", "Pt", "Pt", "Pt", "Pt", "Cu", "Pt", "Pt", "Pt", "Pt", "Pt", "Pt", "Pt", "Pt", "Pt", "Pt", "Pt", "Pt", "Pt", "Pt", "Pt", "Pt", "Pt", "Pt", "Pt", "Pt"], "cell": [[7.8796, 0.0, 0.0], [0.0, 8.809661, 0.0], [1.9699, 1.321449, 20.163874]], "positions": [[4.418911, 8.727194, 15.53675], [6.395056, 2.031862, 16.812001], [4.420824, 3.804726, 17.392592], [4.421364, 9.922426, 18.389988], [6.381864, 2.972821, 19.309034], [0.489817, 7.805832, -0.011796], [2.451376, 0.779198, 0.877909], [4.413046, 2.614809, 1.784732], [4.421454, 8.745929, 2.767161], [2.451093, 1.693557, 3.386447], [2.449825, 7.89243, 4.613556], [2.46083, 1.639599, 14.35949], [4.417178, 3.429698, 13.791436], [2.462, 5.154233, 12.761116], [2.456644, 2.582282, 11.85668], [4.417073, 4.34967, 10.998151], [8.357032, 1.71149, 10.111575], [2.447842, 3.489061, 9.221287], [4.417386, 5.263858, 8.355484], [4.417556, 2.684006, 7.462743], [2.447734, 4.421444, 6.462578], [2.44764, 1.762385, 5.860894], [6.378042, 4.49717, 15.583407], [8.361519, 6.453178, 16.782609], [6.362069, 8.1862, 17.398868], [6.357794, 5.543862, 18.344614], [8.360801, 7.348677, 19.280977], [2.451488, 3.407626, -0.01439], [4.406917, 5.17923, 0.847522], [6.391099, 7.006572, 1.750846], [6.39062, 4.344538, 2.755873], [4.426379, 6.094354, 3.369968], [4.422009, 3.489487, 4.62531], [4.418553, 6.077197, 14.451531], [6.405843, 7.795528, 13.7639], [4.417567, 9.552197, 12.755336], [4.417081, 6.978817, 11.875311], [6.384171, 8.746546, 11.0037], [2.451157, 6.115087, 10.109892], [4.417473, 7.888385, 9.230633], [6.384872, 0.854564, 8.368505], [6.386353, 7.08961, 7.457145], [4.41843, 8.823831, 6.468533], [4.417134, 6.170761, 5.847275], [8.359027, 8.936163, 15.602885], [2.448132, 2.032998, 16.811845], [8.360129, 3.819658, 17.4486], [8.361174, 9.956496, 18.422896], [2.460862, 2.972926, 19.309041], [4.413103, 7.805814, -0.012105], [6.391501, 0.778298, 0.880086], [0.489831, 2.614963, 1.785006], [0.480871, 8.744901, 2.768295], [6.391486, 1.693608, 3.383198], [6.389291, 7.897662, 4.615312], [6.374487, 1.640253, 14.359359], [8.358037, 3.380521, 13.73978], [6.373154, 5.154223, 12.760904], [6.378082, 2.581942, 11.856572], [8.357213, 4.345472, 10.996364], [4.417381, 1.714698, 10.114693], [6.386929, 3.489151, 9.221912], [8.357117, 5.264402, 8.360426], [8.357493, 2.682562, 7.463256], [6.387914, 4.423304, 6.464029], [6.387257, 1.766341, 5.861028], [2.460067, 4.501083, 15.585922], [4.420812, 6.419266, 16.852307], [2.478774, 8.187305, 17.399944], [2.48437, 5.544236, 18.345692], [4.42126, 7.343328, 19.245448], [6.391051, 3.405783, 0.022705], [0.495772, 5.179411, 0.847634], [2.451319, 7.012639, 1.764401], [2.451321, 4.349804, 2.773909], [0.476031, 6.092438, 3.370157], [0.477461, 3.491506, 4.62866], [8.357349, 6.026112, 14.339925], [2.43022, 7.79499, 13.764049], [8.357428, 9.557391, 12.748649], [8.357579, 6.981674, 11.851502], [2.450452, 8.746928, 11.003245], [6.383443, 6.11479, 10.110823], [8.357201, 7.891147, 9.223038], [2.449982, 0.855087, 8.368321], [2.448866, 7.090163, 7.456457], [8.356795, 8.82325, 6.465094], [8.357776, 6.172864, 5.848779]]}}, {"cell": "Σ5(210) tilt boundary with one Cu", "site": "in place of one Pt, 0.2 Å from site 1, 10 neighbours at 2.41–2.95 Å and the next at 3.72", "energy_from_the_grain_eV": 0.084, "k_mesh": [4, 4, 2], "energy_eV": -1097323.7355697837, "stress_GPa": [[5.7603, -0.003, -0.0022], [-0.003, 4.3555, 0.3098], [-0.0022, 0.3098, -0.5867]], "total_site_moment_bohr_magnetons": 0.0, "start_made_by": "relaxation in the learned potential PET-OMat", "start_angstrom": {"symbols": ["Pt", "Pt", "Pt", "Pt", "Pt", "Pt", "Pt", "Pt", "Pt", "Pt", "Pt", "Pt", "Pt", "Pt", "Pt", "Pt", "Pt", "Pt", "Pt", "Pt", "Pt", "Cu", "Pt", "Pt", "Pt", "Pt", "Pt", "Pt", "Pt", "Pt", "Pt", "Pt", "Pt", "Pt", "Pt", "Pt", "Pt", "Pt", "Pt", "Pt", "Pt", "Pt", "Pt", "Pt", "Pt", "Pt", "Pt", "Pt", "Pt", "Pt", "Pt", "Pt", "Pt", "Pt", "Pt", "Pt", "Pt", "Pt", "Pt", "Pt", "Pt", "Pt", "Pt", "Pt", "Pt", "Pt", "Pt", "Pt", "Pt", "Pt", "Pt", "Pt", "Pt", "Pt", "Pt", "Pt", "Pt", "Pt", "Pt", "Pt", "Pt", "Pt", "Pt", "Pt", "Pt", "Pt", "Pt", "Pt"], "cell": [[7.8796, 0.0, 0.0], [0.0, 8.809661, 0.0], [1.9699, 1.321449, 20.163874]], "positions": [[4.41653, 8.929645, 15.58301], [6.392479, 2.051613, 16.798777], [4.421857, 3.809182, 17.419554], [4.422882, 9.94707, 18.424502], [6.38694, 2.961938, 19.318617], [0.486314, 7.831294, 0.035348], [2.452493, 0.799413, 0.920666], [4.404804, 2.631396, 1.795069], [4.415713, 8.800981, 2.815362], [2.451258, 1.760587, 3.490686], [2.448356, 7.996109, 4.655663], [2.445242, 1.655529, 14.342837], [4.418242, 3.401468, 13.753607], [2.446912, 5.140696, 12.734045], [2.447071, 2.561025, 11.832962], [4.411998, 4.319835, 10.985216], [8.360039, 1.691767, 10.06577], [2.447131, 3.449482, 9.185438], [4.404704, 5.203161, 8.346425], [4.388997, 2.624272, 7.395042], [2.447814, 4.342302, 6.420665], [2.445821, 1.701003, 5.901957], [6.388672, 4.515614, 15.572662], [8.362286, 6.456587, 16.800219], [6.392304, 8.216739, 17.430595], [6.39208, 5.535514, 18.408439], [8.362894, 7.368774, 19.316918], [2.452843, 3.4207, 0.019993], [4.416291, 5.198108, 0.886091], [6.392036, 7.047129, 1.78589], [6.392016, 4.38905, 2.76056], [4.429691, 6.145133, 3.385707], [4.402342, 3.485053, 4.637929], [4.412675, 6.060795, 14.343649], [6.383525, 7.809247, 13.739215], [4.417129, 9.556384, 12.724835], [4.415685, 6.97295, 11.837368], [6.386306, 8.733468, 10.96591], [2.447428, 6.087614, 10.096606], [4.411366, 7.861056, 9.203324], [6.386923, 0.816739, 8.330123], [6.387059, 7.005836, 7.471624], [4.40822, 8.793164, 6.468381], [4.401396, 6.133901, 5.854514], [8.357941, 8.90961, 15.568981], [2.453756, 2.049841, 16.801221], [8.361503, 3.806273, 17.426637], [8.361596, 9.943597, 18.416018], [2.458484, 2.962196, 19.31898], [4.419285, 7.831275, 0.035949], [6.392639, 0.797007, 0.890031], [0.498505, 2.631448, 1.794972], [0.486358, 8.801493, 2.814923], [6.390897, 1.753824, 3.372323], [6.388023, 7.886945, 4.652223], [6.387357, 1.650621, 14.340258], [8.354951, 3.403608, 13.753357], [6.386164, 5.144664, 12.735099], [6.387063, 2.563425, 11.830902], [8.361243, 4.320197, 10.985282], [4.414083, 1.69194, 10.065929], [6.386907, 3.45826, 9.208157], [8.369059, 5.203043, 8.346848], [8.385526, 2.624406, 7.395386], [6.387196, 4.366342, 6.467378], [6.387716, 1.716039, 5.835142], [2.44512, 4.512924, 15.574804], [4.424495, 6.461159, 16.799842], [2.451703, 8.215289, 17.430487], [2.452912, 5.535717, 18.408004], [4.422993, 7.370324, 19.316909], [6.392513, 3.418489, 0.018825], [0.490113, 5.198281, 0.88618], [2.45213, 7.041838, 1.801471], [2.451604, 4.378286, 2.805394], [0.474787, 6.146065, 3.386141], [0.496277, 3.483777, 4.63779], [8.359056, 6.064207, 14.3413], [2.449559, 7.81281, 13.739359], [8.356129, 9.555739, 12.722827], [8.357762, 6.972975, 11.835614], [2.44715, 8.735484, 10.973353], [6.38632, 6.085171, 10.100797], [8.362054, 7.860704, 9.203267], [2.447569, 0.831117, 8.309798], [2.447083, 7.058985, 7.453809], [8.36601, 8.791803, 6.468604], [8.372256, 6.132966, 5.854893]]}, "relaxed_by_dft_angstrom": {"symbols": ["Pt", "Pt", "Pt", "Pt", "Pt", "Pt", "Pt", "Pt", "Pt", "Pt", "Pt", "Pt", "Pt", "Pt", "Pt", "Pt", "Pt", "Pt", "Pt", "Pt", "Pt", "Cu", "Pt", "Pt", "Pt", "Pt", "Pt", "Pt", "Pt", "Pt", "Pt", "Pt", "Pt", "Pt", "Pt", "Pt", "Pt", "Pt", "Pt", "Pt", "Pt", "Pt", "Pt", "Pt", "Pt", "Pt", "Pt", "Pt", "Pt", "Pt", "Pt", "Pt", "Pt", "Pt", "Pt", "Pt", "Pt", "Pt", "Pt", "Pt", "Pt", "Pt", "Pt", "Pt", "Pt", "Pt", "Pt", "Pt", "Pt", "Pt", "Pt", "Pt", "Pt", "Pt", "Pt", "Pt", "Pt", "Pt", "Pt", "Pt", "Pt", "Pt", "Pt", "Pt", "Pt", "Pt", "Pt", "Pt"], "cell": [[7.8796, 0.0, 0.0], [0.0, 8.809661, 0.0], [1.9699, 1.321449, 20.163874]], "positions": [[4.42024, 8.919566, 15.572388], [6.388702, 2.039737, 16.801458], [4.422666, 3.7999, 17.418032], [4.421866, 9.93799, 18.421287], [6.38173, 2.957728, 19.317441], [0.485839, 7.830692, 0.029734], [2.451866, 0.8003, 0.924322], [4.409451, 2.627013, 1.795298], [4.405195, 8.798598, 2.813861], [2.450995, 1.776736, 3.502042], [2.449142, 8.012899, 4.663382], [2.444604, 1.652874, 14.345949], [4.417019, 3.399431, 13.760859], [2.448069, 5.138779, 12.743776], [2.447739, 2.563127, 11.833424], [4.40805, 4.323934, 10.992185], [8.362241, 1.69957, 10.06408], [2.447452, 3.458308, 9.181515], [4.403508, 5.203025, 8.349546], [4.380486, 2.627681, 7.388251], [2.448081, 4.341232, 6.405658], [2.447401, 1.695752, 5.908051], [6.390454, 4.509763, 15.569544], [8.363589, 6.443709, 16.807184], [6.392049, 8.205118, 17.425062], [6.391183, 5.529865, 18.408328], [8.361033, 7.364297, 19.320369], [2.451996, 3.416283, 0.017222], [4.414679, 5.198618, 0.887603], [6.391269, 7.051238, 1.780761], [6.391543, 4.379992, 2.751725], [4.439175, 6.144392, 3.390585], [4.404905, 3.494253, 4.630045], [4.416447, 6.061719, 14.347528], [6.384057, 7.809803, 13.733324], [4.416981, 9.559812, 12.72348], [4.414167, 6.976825, 11.838257], [6.386353, 8.738859, 10.963444], [2.447871, 6.090427, 10.100609], [4.410577, 7.865993, 9.202202], [6.387381, 0.824359, 8.329799], [6.387367, 7.005771, 7.474396], [4.410546, 8.794492, 6.466355], [4.402222, 6.138812, 5.863319], [8.356787, 8.892372, 15.555129], [2.455126, 2.043398, 16.804226], [8.358803, 3.793039, 17.426291], [8.361239, 9.934907, 18.408741], [2.461064, 2.958365, 19.318788], [4.417691, 7.83063, 0.029571], [6.391071, 0.796591, 0.887152], [0.493468, 2.627308, 1.795398], [0.496701, 8.798825, 2.813168], [6.391104, 1.737139, 3.379646], [6.389302, 7.909537, 4.642851], [6.390042, 1.65107, 14.339447], [8.357819, 3.402772, 13.759006], [6.386414, 5.144168, 12.736843], [6.386682, 2.566611, 11.828074], [8.365881, 4.324568, 10.992079], [4.412132, 1.699348, 10.06354], [6.387092, 3.464547, 9.2122], [8.370898, 5.203063, 8.349921], [8.394436, 2.627648, 7.388698], [6.387338, 4.368476, 6.471201], [6.387593, 1.73011, 5.845856], [2.446941, 4.519361, 15.580972], [4.420521, 6.451625, 16.806013], [2.449977, 8.208869, 17.425507], [2.452336, 5.529972, 18.410552], [4.422197, 7.366329, 19.320756], [6.391209, 3.412022, 0.01367], [0.489058, 5.19897, 0.887319], [2.451934, 7.043492, 1.807304], [2.451141, 4.383634, 2.788517], [0.464419, 6.145637, 3.390649], [0.494268, 3.494134, 4.62991], [8.358035, 6.063668, 14.344617], [2.45119, 7.810565, 13.741506], [8.357403, 9.55865, 12.720744], [8.359826, 6.976759, 11.836509], [2.447713, 8.74106, 10.972727], [6.386386, 6.089447, 10.105086], [8.363611, 7.865976, 9.202579], [2.447494, 0.835313, 8.30455], [2.447381, 7.058575, 7.456172], [8.364921, 8.794041, 6.466469], [8.371782, 6.137623, 5.863599]]}}, {"cell": "Σ5(210) tilt boundary with one Cu", "site": "interstitial, 7 neighbours at 2.45–2.55 Å and the next at 2.90", "energy_from_the_grain_eV": 0.287, "k_mesh": [4, 4, 2], "energy_eV": -1109860.289248079, "stress_GPa": [[3.3231, 0.005, 0.0003], [0.005, 1.8827, -0.1594], [0.0003, -0.1594, -3.213]], "total_site_moment_bohr_magnetons": 0.0, "start_made_by": "relaxation in the learned potential PET-OMat", "start_angstrom": {"symbols": ["Pt", "Pt", "Pt", "Pt", "Pt", "Pt", "Pt", "Pt", "Pt", "Pt", "Pt", "Pt", "Pt", "Pt", "Pt", "Pt", "Pt", "Pt", "Pt", "Pt", "Pt", "Pt", "Pt", "Pt", "Pt", "Pt", "Pt", "Pt", "Pt", "Pt", "Pt", "Pt", "Pt", "Pt", "Pt", "Pt", "Pt", "Pt", "Pt", "Pt", "Pt", "Pt", "Pt", "Pt", "Pt", "Pt", "Pt", "Pt", "Pt", "Pt", "Pt", "Pt", "Pt", "Pt", "Pt", "Pt", "Pt", "Pt", "Pt", "Pt", "Pt", "Pt", "Pt", "Pt", "Pt", "Pt", "Pt", "Pt", "Pt", "Pt", "Pt", "Pt", "Pt", "Pt", "Pt", "Pt", "Pt", "Pt", "Pt", "Pt", "Pt", "Pt", "Pt", "Pt", "Pt", "Pt", "Pt", "Pt", "Cu"], "cell": [[7.8796, 0.0, 0.0], [0.0, 8.809661, 0.0], [1.9699, 1.321449, 20.163874]], "positions": [[4.438827, 8.8722, 15.587381], [6.390041, 1.934421, 16.822262], [4.476661, 3.825364, 17.395083], [4.401043, 9.961043, 18.463461], [6.390058, 2.94959, 19.308248], [0.480636, 7.780462, 0.069138], [2.471411, 0.744418, 0.91977], [4.420618, 2.572408, 1.814886], [4.418545, 8.704412, 2.81637], [2.436803, 1.64408, 3.405271], [2.449032, 7.878681, 4.634551], [2.44506, 1.643353, 14.382542], [4.370048, 3.407426, 13.682206], [2.447191, 5.175991, 12.677333], [2.446944, 2.579242, 11.835102], [4.421236, 4.356643, 10.958729], [8.357397, 1.740615, 10.082171], [2.447203, 3.51575, 9.20514], [4.421011, 5.294136, 8.346322], [4.416581, 2.729379, 7.458325], [2.446815, 4.482662, 6.461628], [2.44914, 1.831351, 5.863668], [6.38724, 4.123608, 15.391332], [8.615373, 6.435886, 16.838798], [6.388801, 8.227052, 17.634141], [6.390267, 5.546276, 18.365444], [8.377697, 7.325754, 19.342905], [2.46727, 3.360808, 0.038897], [4.421239, 5.140141, 0.886457], [6.391837, 6.971281, 1.812234], [6.38871, 4.292649, 2.794886], [4.421634, 6.034129, 3.390707], [4.415668, 3.476716, 4.636378], [4.356896, 6.076323, 14.319984], [6.385295, 7.859048, 13.55076], [4.39081, 9.575915, 12.707343], [4.404626, 6.988995, 11.800347], [6.386401, 8.778302, 10.934575], [2.447377, 6.144899, 10.063955], [4.417173, 7.925463, 9.187425], [6.386625, 0.888013, 8.336587], [6.385367, 7.13315, 7.448392], [4.419835, 8.887121, 6.441346], [4.414413, 6.227748, 5.852518], [8.328798, 8.864517, 15.583268], [2.45285, 2.127455, 16.818843], [8.303585, 3.822788, 17.39528], [8.378472, 9.962328, 18.462893], [2.451415, 2.89098, 19.361445], [4.420306, 7.791548, 0.080918], [6.370051, 0.743956, 0.918513], [0.480168, 2.568119, 1.803907], [0.481631, 8.697852, 2.807161], [6.404007, 1.638587, 3.403363], [6.386808, 7.875518, 4.632059], [6.385688, 1.624452, 14.327789], [8.403126, 3.407859, 13.681503], [6.386343, 5.16549, 12.725624], [6.386211, 2.584732, 11.835251], [8.352072, 4.356367, 10.960032], [4.415964, 1.740406, 10.082087], [6.386489, 3.512083, 9.204991], [8.352791, 5.292224, 8.349898], [8.357, 2.728391, 7.457404], [6.386688, 4.4858, 6.457476], [6.384129, 1.841348, 5.859996], [2.446446, 4.483194, 15.538184], [4.161884, 6.438536, 16.838414], [2.447268, 8.34452, 17.454043], [2.449772, 5.415533, 18.520263], [4.402778, 7.325254, 19.343348], [6.374432, 3.360324, 0.038622], [0.480945, 5.141743, 0.908837], [2.448594, 6.970944, 1.81303], [2.451618, 4.295369, 2.793789], [0.479655, 6.037389, 3.401498], [0.48014, 3.482526, 4.639224], [8.415852, 6.076487, 14.319924], [2.447114, 7.847498, 13.71693], [8.381123, 9.576048, 12.707278], [8.368965, 6.988798, 11.80036], [2.446375, 8.767182, 10.948876], [6.386592, 6.140477, 10.084091], [8.356223, 7.924996, 9.187375], [2.447412, 0.889978, 8.342402], [2.448347, 7.136833, 7.447266], [8.353878, 8.890055, 6.444323], [8.358343, 6.232636, 5.8615], [6.387664, 6.670699, 15.731184]]}, "relaxed_by_dft_angstrom": {"symbols": ["Pt", "Pt", "Pt", "Pt", "Pt", "Pt", "Pt", "Pt", "Pt", "Pt", "Pt", "Pt", "Pt", "Pt", "Pt", "Pt", "Pt", "Pt", "Pt", "Pt", "Pt", "Pt", "Pt", "Pt", "Pt", "Pt", "Pt", "Pt", "Pt", "Pt", "Pt", "Pt", "Pt", "Pt", "Pt", "Pt", "Pt", "Pt", "Pt", "Pt", "Pt", "Pt", "Pt", "Pt", "Pt", "Pt", "Pt", "Pt", "Pt", "Pt", "Pt", "Pt", "Pt", "Pt", "Pt", "Pt", "Pt", "Pt", "Pt", "Pt", "Pt", "Pt", "Pt", "Pt", "Pt", "Pt", "Pt", "Pt", "Pt", "Pt", "Pt", "Pt", "Pt", "Pt", "Pt", "Pt", "Pt", "Pt", "Pt", "Pt", "Pt", "Pt", "Pt", "Pt", "Pt", "Pt", "Pt", "Pt", "Cu"], "cell": [[7.8796, 0.0, 0.0], [0.0, 8.809661, 0.0], [1.9699, 1.321449, 20.163874]], "positions": [[4.436025, 8.902194, 15.601189], [6.390091, 1.926676, 16.819764], [4.469153, 3.783554, 17.399753], [4.399122, 9.94514, 18.464601], [6.388724, 2.940491, 19.311777], [0.480215, 7.777476, 0.068026], [2.468856, 0.742876, 0.922246], [4.420098, 2.576689, 1.815306], [4.417075, 8.70504, 2.804077], [2.439681, 1.651425, 3.404508], [2.451595, 7.884831, 4.63277], [2.446925, 1.664568, 14.380593], [4.377404, 3.415327, 13.697859], [2.447666, 5.174369, 12.69456], [2.447392, 2.585649, 11.835633], [4.417366, 4.357399, 10.966247], [8.359921, 1.740697, 10.082945], [2.447076, 3.51725, 9.199928], [4.421272, 5.296919, 8.348416], [4.419276, 2.729678, 7.456919], [2.446757, 4.47961, 6.460892], [2.448637, 1.831005, 5.863877], [6.386969, 4.172382, 15.407587], [8.590968, 6.411068, 16.842636], [6.38909, 8.215245, 17.631321], [6.389119, 5.531345, 18.35453], [8.382635, 7.318765, 19.33903], [2.465646, 3.356495, 0.03692], [4.420134, 5.13855, 0.880237], [6.394887, 6.970416, 1.806997], [6.38702, 4.295841, 2.792025], [4.421589, 6.042154, 3.386227], [4.417229, 3.485176, 4.637795], [4.367171, 6.091869, 14.32128], [6.38706, 7.874354, 13.529086], [4.384915, 9.578495, 12.713107], [4.393487, 6.99293, 11.794958], [6.38653, 8.779982, 10.933971], [2.447003, 6.141164, 10.063622], [4.414915, 7.92696, 9.182642], [6.386635, 0.889008, 8.340143], [6.384966, 7.133894, 7.445642], [4.421182, 8.885811, 6.437974], [4.414628, 6.223714, 5.851517], [8.339606, 8.901676, 15.600488], [2.448348, 2.092274, 16.828517], [8.307902, 3.784184, 17.398777], [8.379799, 9.945677, 18.465709], [2.450714, 2.887076, 19.370078], [4.419498, 7.783256, 0.070447], [6.370799, 0.742875, 0.921072], [0.47954, 2.57196, 1.810009], [0.482178, 8.702322, 2.811271], [6.399249, 1.642708, 3.403183], [6.385492, 7.877879, 4.628152], [6.386968, 1.635289, 14.32265], [8.39629, 3.415415, 13.697001], [6.386419, 5.172038, 12.727038], [6.386237, 2.58727, 11.833273], [8.3558, 4.356942, 10.967079], [4.413462, 1.741013, 10.082621], [6.386614, 3.515348, 9.209172], [8.351946, 5.294562, 8.350941], [8.354673, 2.727098, 7.456823], [6.387431, 4.483977, 6.460172], [6.385371, 1.840071, 5.860892], [2.448469, 4.483764, 15.550017], [4.186428, 6.411006, 16.843363], [2.448976, 8.300734, 17.44546], [2.448934, 5.399659, 18.501958], [4.396432, 7.319018, 19.339346], [6.373396, 3.355338, 0.036816], [0.479541, 5.139219, 0.902315], [2.444893, 6.969047, 1.808248], [2.452517, 4.299649, 2.790126], [0.47853, 6.041564, 3.398818], [0.480368, 3.494369, 4.638789], [8.407697, 6.090703, 14.320489], [2.447074, 7.853002, 13.735213], [8.388605, 9.578599, 12.712779], [8.379918, 6.992583, 11.794503], [2.446837, 8.769237, 10.946735], [6.386383, 6.143213, 10.086422], [8.358696, 7.926277, 9.181957], [2.447275, 0.893893, 8.340502], [2.449155, 7.137031, 7.441469], [8.353063, 8.887469, 6.438842], [8.35894, 6.229793, 5.860964], [6.388298, 6.702161, 15.703837]]}}, {"cell": "clean Σ9(221) tilt boundary", "k_mesh": [4, 4, 2], "energy_eV": -1203525.8249037806, "stress_GPa": [[3.3946, -0.0, -0.0], [-0.0, 2.3259, 0.1208], [-0.0, 0.1208, -1.2792]], "total_site_moment_bohr_magnetons": 0.0, "start_made_by": "relaxation in the learned potential PET-OMat", "start_angstrom": {"symbols": ["Pt", "Pt", "Pt", "Pt", "Pt", "Pt", "Pt", "Pt", "Pt", "Pt", "Pt", "Pt", "Pt", "Pt", "Pt", "Pt", "Pt", "Pt", "Pt", "Pt", "Pt", "Pt", "Pt", "Pt", "Pt", "Pt", "Pt", "Pt", "Pt", "Pt", "Pt", "Pt", "Pt", "Pt", "Pt", "Pt", "Pt", "Pt", "Pt", "Pt", "Pt", "Pt", "Pt", "Pt", "Pt", "Pt", "Pt", "Pt", "Pt", "Pt", "Pt", "Pt", "Pt", "Pt", "Pt", "Pt", "Pt", "Pt", "Pt", "Pt", "Pt", "Pt", "Pt", "Pt", "Pt", "Pt", "Pt", "Pt", "Pt", "Pt", "Pt", "Pt", "Pt", "Pt", "Pt", "Pt", "Pt", "Pt", "Pt", "Pt", "Pt", "Pt", "Pt", "Pt", "Pt", "Pt", "Pt", "Pt", "Pt", "Pt", "Pt", "Pt", "Pt", "Pt", "Pt", "Pt"], "cell": [[8.357578, -0.0, -0.0], [-0.0, 8.357578, -0.0], [0.0, -0.835758, 21.700238]], "positions": [[0.687233, 4.968288, 16.364785], [2.080163, 0.817056, 17.518938], [0.687233, 3.093377, 18.173391], [2.080163, 5.440417, 18.677649], [0.687233, -0.65236, 19.332204], [2.080163, 1.646918, 20.132494], [0.687233, 4.044079, 20.742742], [2.080163, 6.387118, 21.317211], [0.687233, 1.113119, 0.409642], [2.080163, 3.456158, 0.984111], [0.687233, 5.853319, 1.594359], [2.080163, 8.152597, 2.394649], [0.687233, 2.059821, 3.049204], [2.080163, 4.40686, 3.553462], [0.687233, 6.683182, 4.207915], [2.080163, 2.531949, 5.362068], [2.080163, 7.262632, 15.732146], [0.687233, 1.244306, 15.19602], [2.080163, 3.504013, 14.542173], [0.687233, 5.818249, 13.769785], [2.080163, -0.184557, 13.14174], [0.687233, 2.145994, 12.554243], [2.080163, 4.441418, 11.825982], [0.687233, 6.758152, 11.163267], [2.080163, 0.742085, 10.563586], [0.687233, 3.058819, 9.900871], [2.080163, 5.354244, 9.17261], [0.687233, 7.684794, 8.585113], [2.080163, 1.681988, 7.957068], [0.687233, 3.996224, 7.18468], [2.080163, 6.255931, 6.530833], [0.687233, 0.237605, 5.994707], [3.473093, 4.968288, 16.364785], [4.866022, 0.817056, 17.518938], [3.473093, 3.093377, 18.173391], [4.866022, 5.440417, 18.677649], [3.473093, -0.65236, 19.332204], [4.866022, 1.646918, 20.132494], [3.473093, 4.044079, 20.742742], [4.866022, 6.387118, 21.317211], [3.473093, 1.113119, 0.409642], [4.866022, 3.456158, 0.984111], [3.473093, 5.853319, 1.594359], [4.866022, 8.152597, 2.394649], [3.473093, 2.059821, 3.049204], [4.866022, 4.40686, 3.553462], [3.473093, 6.683182, 4.207915], [4.866022, 2.531949, 5.362068], [4.866022, 7.262632, 15.732146], [3.473093, 1.244306, 15.19602], [4.866022, 3.504013, 14.542173], [3.473093, 5.818249, 13.769785], [4.866022, -0.184557, 13.14174], [3.473093, 2.145994, 12.554243], [4.866022, 4.441418, 11.825982], [3.473093, 6.758152, 11.163267], [4.866022, 0.742085, 10.563586], [3.473093, 3.058819, 9.900871], [4.866022, 5.354244, 9.17261], [3.473093, 7.684794, 8.585113], [4.866022, 1.681988, 7.957068], [3.473093, 3.996224, 7.18468], [4.866022, 6.255931, 6.530833], [3.473093, 0.237605, 5.994707], [6.258952, 4.968288, 16.364785], [7.651882, 0.817056, 17.518938], [6.258952, 3.093377, 18.173391], [7.651882, 5.440417, 18.677649], [6.258952, -0.65236, 19.332204], [7.651882, 1.646918, 20.132494], [6.258952, 4.044079, 20.742742], [7.651882, 6.387118, 21.317211], [6.258952, 1.113119, 0.409642], [7.651882, 3.456158, 0.984111], [6.258952, 5.853319, 1.594359], [7.651882, 8.152597, 2.394649], [6.258952, 2.059821, 3.049204], [7.651882, 4.40686, 3.553462], [6.258952, 6.683182, 4.207915], [7.651882, 2.531949, 5.362068], [7.651882, 7.262632, 15.732146], [6.258952, 1.244306, 15.19602], [7.651882, 3.504013, 14.542173], [6.258952, 5.818249, 13.769785], [7.651882, -0.184557, 13.14174], [6.258952, 2.145994, 12.554243], [7.651882, 4.441418, 11.825982], [6.258952, 6.758152, 11.163267], [7.651882, 0.742085, 10.563586], [6.258952, 3.058819, 9.900871], [7.651882, 5.354244, 9.17261], [6.258952, 7.684794, 8.585113], [7.651882, 1.681988, 7.957068], [6.258952, 3.996224, 7.18468], [7.651882, 6.255931, 6.530833], [6.258952, 0.237605, 5.994707]]}, "relaxed_by_dft_angstrom": {"symbols": ["Pt", "Pt", "Pt", "Pt", "Pt", "Pt", "Pt", "Pt", "Pt", "Pt", "Pt", "Pt", "Pt", "Pt", "Pt", "Pt", "Pt", "Pt", "Pt", "Pt", "Pt", "Pt", "Pt", "Pt", "Pt", "Pt", "Pt", "Pt", "Pt", "Pt", "Pt", "Pt", "Pt", "Pt", "Pt", "Pt", "Pt", "Pt", "Pt", "Pt", "Pt", "Pt", "Pt", "Pt", "Pt", "Pt", "Pt", "Pt", "Pt", "Pt", "Pt", "Pt", "Pt", "Pt", "Pt", "Pt", "Pt", "Pt", "Pt", "Pt", "Pt", "Pt", "Pt", "Pt", "Pt", "Pt", "Pt", "Pt", "Pt", "Pt", "Pt", "Pt", "Pt", "Pt", "Pt", "Pt", "Pt", "Pt", "Pt", "Pt", "Pt", "Pt", "Pt", "Pt", "Pt", "Pt", "Pt", "Pt", "Pt", "Pt", "Pt", "Pt", "Pt", "Pt", "Pt", "Pt"], "cell": [[8.357578, 0.0, 0.0], [0.0, 8.357578, 0.0], [0.0, -0.835758, 21.700238]], "positions": [[0.687233, 4.967512, 16.358728], [2.080163, 0.787674, 17.532526], [0.687233, 3.085748, 18.166855], [2.080163, 5.41784, 18.670108], [0.687233, -0.672473, 19.336219], [2.080163, 1.645806, 20.129926], [0.687233, 4.046754, 20.746951], [2.080163, 6.384783, 21.322869], [0.687233, 1.115454, 0.403984], [2.080163, 3.453483, 0.979902], [0.687233, 5.854431, 1.596927], [2.080163, 8.172711, 2.390634], [0.687233, 2.082397, 3.056745], [2.080163, 4.414489, 3.559998], [0.687233, 6.712563, 4.194327], [2.080163, 2.532725, 5.368125], [2.080163, 7.266, 15.711458], [0.687233, 1.245569, 15.215263], [2.080163, 3.506523, 14.548405], [0.687233, 5.819234, 13.757438], [2.080163, -0.182701, 13.127717], [0.687233, 2.153963, 12.572871], [2.080163, 4.440197, 11.824924], [0.687233, 6.74884, 11.146258], [2.080163, 0.751398, 10.580595], [0.687233, 3.06004, 9.901929], [2.080163, 5.346274, 9.153982], [0.687233, 7.682938, 8.599136], [2.080163, 1.681003, 7.969415], [0.687233, 3.993714, 7.178448], [2.080163, 6.254669, 6.51159], [0.687233, 0.234237, 6.015395], [3.473093, 4.967512, 16.358728], [4.866022, 0.787674, 17.532526], [3.473093, 3.085748, 18.166855], [4.866022, 5.41784, 18.670108], [3.473093, -0.672473, 19.336219], [4.866022, 1.645806, 20.129926], [3.473093, 4.046754, 20.746951], [4.866022, 6.384783, 21.322869], [3.473093, 1.115454, 0.403984], [4.866022, 3.453483, 0.979902], [3.473093, 5.854431, 1.596927], [4.866022, 8.172711, 2.390634], [3.473093, 2.082397, 3.056745], [4.866022, 4.414489, 3.559998], [3.473093, 6.712563, 4.194327], [4.866022, 2.532725, 5.368125], [4.866022, 7.266, 15.711458], [3.473093, 1.245569, 15.215263], [4.866022, 3.506523, 14.548405], [3.473093, 5.819234, 13.757438], [4.866022, -0.182701, 13.127717], [3.473093, 2.153963, 12.572871], [4.866022, 4.440197, 11.824924], [3.473093, 6.74884, 11.146258], [4.866022, 0.751398, 10.580595], [3.473093, 3.06004, 9.901929], [4.866022, 5.346274, 9.153982], [3.473093, 7.682938, 8.599136], [4.866022, 1.681003, 7.969415], [3.473093, 3.993714, 7.178448], [4.866022, 6.254669, 6.51159], [3.473093, 0.234237, 6.015395], [6.258952, 4.967512, 16.358728], [7.651882, 0.787674, 17.532526], [6.258952, 3.085748, 18.166855], [7.651882, 5.41784, 18.670108], [6.258952, -0.672473, 19.336219], [7.651882, 1.645806, 20.129926], [6.258952, 4.046754, 20.746951], [7.651882, 6.384783, 21.322869], [6.258952, 1.115454, 0.403984], [7.651882, 3.453483, 0.979902], [6.258952, 5.854431, 1.596927], [7.651882, 8.172711, 2.390634], [6.258952, 2.082397, 3.056745], [7.651882, 4.414489, 3.559998], [6.258952, 6.712563, 4.194327], [7.651882, 2.532725, 5.368125], [7.651882, 7.266, 15.711458], [6.258952, 1.245569, 15.215263], [7.651882, 3.506523, 14.548405], [6.258952, 5.819234, 13.757438], [7.651882, -0.182701, 13.127717], [6.258952, 2.153963, 12.572871], [7.651882, 4.440197, 11.824924], [6.258952, 6.74884, 11.146258], [7.651882, 0.751398, 10.580595], [6.258952, 3.06004, 9.901929], [7.651882, 5.346274, 9.153982], [6.258952, 7.682938, 8.599136], [7.651882, 1.681003, 7.969415], [6.258952, 3.993714, 7.178448], [7.651882, 6.254669, 6.51159], [6.258952, 0.234237, 6.015395]]}}, {"cell": "Σ9(221) tilt boundary with one Cu", "site": "in place of one Pt, 0.0 Å from site 8, with like sites only 2.78 Å apart, 12 neighbours at 2.67–2.81 Å and the next at 3.89", "energy_from_the_grain_eV": -0.037, "k_mesh": [4, 4, 2], "energy_eV": -1197620.8568350933, "stress_GPa": [[3.892, -0.0, -0.0], [-0.0, 2.77, 0.1078], [-0.0, 0.1078, -0.6748]], "total_site_moment_bohr_magnetons": 0.0, "start_made_by": "relaxation in the learned potential PET-OMat", "start_angstrom": {"symbols": ["Pt", "Pt", "Pt", "Pt", "Pt", "Pt", "Pt", "Pt", "Pt", "Pt", "Pt", "Pt", "Pt", "Pt", "Pt", "Pt", "Pt", "Pt", "Pt", "Pt", "Pt", "Pt", "Pt", "Pt", "Pt", "Pt", "Pt", "Pt", "Pt", "Pt", "Pt", "Pt", "Pt", "Pt", "Pt", "Pt", "Pt", "Pt", "Pt", "Pt", "Pt", "Pt", "Pt", "Pt", "Pt", "Pt", "Pt", "Pt", "Pt", "Pt", "Pt", "Pt", "Pt", "Pt", "Pt", "Pt", "Pt", "Pt", "Pt", "Pt", "Pt", "Pt", "Pt", "Pt", "Pt", "Pt", "Pt", "Pt", "Pt", "Pt", "Cu", "Pt", "Pt", "Pt", "Pt", "Pt", "Pt", "Pt", "Pt", "Pt", "Pt", "Pt", "Pt", "Pt", "Pt", "Pt", "Pt", "Pt", "Pt", "Pt", "Pt", "Pt", "Pt", "Pt", "Pt", "Pt"], "cell": [[8.357578, 0.0, 0.0], [0.0, 8.357578, 0.0], [0.0, -0.835758, 21.700238]], "positions": [[0.688023, 4.97335, 16.368538], [2.081107, 0.801273, 17.544488], [0.681656, 3.101116, 18.178136], [2.081107, 5.418679, 18.691359], [0.692863, -0.664759, 19.357236], [2.081107, 1.674664, 20.135793], [0.648133, 4.055521, 20.751141], [2.081107, 6.38216, 21.333233], [0.689144, 1.14106, 0.408429], [2.081107, 3.476063, 0.975996], [0.687568, 5.854267, 1.59584], [2.081107, 8.16848, 2.389943], [0.690617, 2.06691, 3.060932], [2.081107, 4.411888, 3.558711], [0.684117, 6.709005, 4.197453], [2.081107, 2.538015, 5.368723], [2.081107, 7.271544, 15.725695], [0.686762, 1.248449, 15.22611], [2.081107, 3.507707, 14.557026], [0.688557, 5.821127, 13.767941], [2.081107, -0.18062, 13.1375], [0.687916, 2.155279, 12.581245], [2.081107, 4.441844, 11.831987], [0.688085, 6.750105, 11.153256], [2.081107, 0.752662, 10.586679], [0.687939, 3.061182, 9.907104], [2.081107, 5.347232, 9.158273], [0.688095, 7.685545, 8.603349], [2.081107, 1.683011, 7.971625], [0.687288, 3.994735, 7.178252], [2.081107, 6.258419, 6.514858], [0.687656, 0.237441, 6.015101], [3.474191, 4.97335, 16.368538], [4.866949, 0.809874, 17.547894], [3.480558, 3.101116, 18.178136], [4.878693, 5.437531, 18.693618], [3.469351, -0.664759, 19.357236], [4.876668, 1.673262, 20.13985], [3.514081, 4.055521, 20.751141], [4.883609, 6.359678, 21.313984], [3.47307, 1.14106, 0.408429], [4.887196, 3.47965, 0.951767], [3.474646, 5.854267, 1.59584], [4.870892, 8.156758, 2.374314], [3.471597, 2.06691, 3.060932], [4.867525, 4.411517, 3.540064], [3.478097, 6.709005, 4.197453], [4.87228, 2.535039, 5.359509], [4.868041, 7.270661, 15.730574], [3.475453, 1.248449, 15.22611], [4.869548, 3.507968, 14.561972], [3.473657, 5.821127, 13.767941], [4.866448, -0.184223, 13.138176], [3.474298, 2.155279, 12.581245], [4.867389, 4.441674, 11.833982], [3.474129, 6.750105, 11.153256], [4.866478, 0.753379, 10.588387], [3.474275, 3.061182, 9.907104], [4.866926, 5.346137, 9.158498], [3.474119, 7.685545, 8.603349], [4.867049, 1.684035, 7.969716], [3.474926, 3.994735, 7.178252], [4.867683, 6.258144, 6.517744], [3.474558, 0.237441, 6.015101], [6.259896, 4.964148, 16.381534], [7.652844, 0.809874, 17.547894], [6.259896, 3.120527, 18.231539], [7.641099, 5.437531, 18.693618], [6.259896, -0.649465, 19.349531], [7.643124, 1.673262, 20.13985], [6.259896, 4.051845, 20.738964], [7.636183, 6.359678, 21.313984], [6.259896, 1.109319, 0.393142], [7.632596, 3.47965, 0.951767], [6.259896, 5.837167, 1.564904], [7.6489, 8.156758, 2.374314], [6.259896, 2.080279, 3.029674], [7.652267, 4.411517, 3.540064], [6.259896, 6.716192, 4.198384], [7.647513, 2.535039, 5.359509], [7.651751, 7.270661, 15.730574], [6.259896, 1.242138, 15.223609], [7.650244, 3.507968, 14.561972], [6.259896, 5.819699, 13.772629], [7.653344, -0.184223, 13.138176], [6.259896, 2.154678, 12.582309], [7.652403, 4.441674, 11.833982], [6.259896, 6.749695, 11.154216], [7.653314, 0.753379, 10.588387], [6.259896, 3.060571, 9.907768], [7.652866, 5.346137, 9.158498], [6.259896, 7.685365, 8.608344], [7.652743, 1.684035, 7.969716], [6.259896, 3.993695, 7.177332], [7.652109, 6.258144, 6.517744], [6.259896, 0.233721, 6.021724]]}, "relaxed_by_dft_angstrom": {"symbols": ["Pt", "Pt", "Pt", "Pt", "Pt", "Pt", "Pt", "Pt", "Pt", "Pt", "Pt", "Pt", "Pt", "Pt", "Pt", "Pt", "Pt", "Pt", "Pt", "Pt", "Pt", "Pt", "Pt", "Pt", "Pt", "Pt", "Pt", "Pt", "Pt", "Pt", "Pt", "Pt", "Pt", "Pt", "Pt", "Pt", "Pt", "Pt", "Pt", "Pt", "Pt", "Pt", "Pt", "Pt", "Pt", "Pt", "Pt", "Pt", "Pt", "Pt", "Pt", "Pt", "Pt", "Pt", "Pt", "Pt", "Pt", "Pt", "Pt", "Pt", "Pt", "Pt", "Pt", "Pt", "Pt", "Pt", "Pt", "Pt", "Pt", "Pt", "Cu", "Pt", "Pt", "Pt", "Pt", "Pt", "Pt", "Pt", "Pt", "Pt", "Pt", "Pt", "Pt", "Pt", "Pt", "Pt", "Pt", "Pt", "Pt", "Pt", "Pt", "Pt", "Pt", "Pt", "Pt", "Pt"], "cell": [[8.357578, 0.0, 0.0], [0.0, 8.357578, 0.0], [0.0, -0.835758, 21.700238]], "positions": [[0.686072, 4.970125, 16.376545], [2.081107, 0.79772, 17.540869], [0.68725, 3.096434, 18.183535], [2.081107, 5.414829, 18.703114], [0.692288, -0.664341, 19.357029], [2.081107, 1.671287, 20.135712], [0.644213, 4.054478, 20.7516], [2.081107, 6.385684, 21.336089], [0.690038, 1.149344, 0.411801], [2.081107, 3.492036, 0.975408], [0.68604, 5.859866, 1.595535], [2.081107, 8.160286, 2.386498], [0.694057, 2.055545, 3.058194], [2.081107, 4.410412, 3.554507], [0.684199, 6.704004, 4.202864], [2.081107, 2.541466, 5.365792], [2.081107, 7.264137, 15.72891], [0.688174, 1.244301, 15.22368], [2.081107, 3.507262, 14.558861], [0.68742, 5.817791, 13.771927], [2.081107, -0.182126, 13.14074], [0.68773, 2.154057, 12.579677], [2.081107, 4.44124, 11.834093], [0.687711, 6.751748, 11.15682], [2.081107, 0.752088, 10.584589], [0.688002, 3.062577, 9.905714], [2.081107, 5.349833, 9.162454], [0.68811, 7.687589, 8.6013], [2.081107, 1.685586, 7.969529], [0.687764, 3.997498, 7.176411], [2.081107, 6.261967, 6.518649], [0.687693, 0.241495, 6.011218], [3.476142, 4.970125, 16.376545], [4.867279, 0.816349, 17.543705], [3.474964, 3.096434, 18.183535], [4.876806, 5.434022, 18.70729], [3.469926, -0.664341, 19.357029], [4.877956, 1.675105, 20.142602], [3.518001, 4.054478, 20.7516], [4.884893, 6.361469, 21.312693], [3.472176, 1.149344, 0.411801], [4.889249, 3.488982, 0.948293], [3.476174, 5.859866, 1.595535], [4.872153, 8.149441, 2.371854], [3.468157, 2.055545, 3.058194], [4.86292, 4.408167, 3.530936], [3.478015, 6.704004, 4.202864], [4.875197, 2.537216, 5.355011], [4.867619, 7.267381, 15.734936], [3.47404, 1.244301, 15.22368], [4.870447, 3.506034, 14.565713], [3.474794, 5.817791, 13.771927], [4.866269, -0.184862, 13.140838], [3.474484, 2.154057, 12.579677], [4.867174, 4.440719, 11.834262], [3.474503, 6.751748, 11.15682], [4.866936, 0.753652, 10.584996], [3.474212, 3.062577, 9.905714], [4.86661, 5.349093, 9.160394], [3.474105, 7.687589, 8.6013], [4.867566, 1.687218, 7.965876], [3.474451, 3.997498, 7.176411], [4.866667, 6.261037, 6.521141], [3.474521, 0.241495, 6.011218], [6.259896, 4.976214, 16.389802], [7.652513, 0.816349, 17.543705], [6.259896, 3.116584, 18.222486], [7.642986, 5.434022, 18.70729], [6.259896, -0.647148, 19.350526], [7.641836, 1.675105, 20.142602], [6.259896, 4.05062, 20.723263], [7.634899, 6.361469, 21.312693], [6.259896, 1.112908, 0.393778], [7.630543, 3.488982, 0.948293], [6.259896, 5.83486, 1.555815], [7.647639, 8.149441, 2.371854], [6.259896, 2.074057, 3.021416], [7.656872, 4.408167, 3.530936], [6.259896, 6.701261, 4.205071], [7.644595, 2.537216, 5.355011], [7.652173, 7.267381, 15.734936], [6.259896, 1.238995, 15.219602], [7.649345, 3.506034, 14.565713], [6.259896, 5.816085, 13.773307], [7.653523, -0.184862, 13.140838], [6.259896, 2.153619, 12.580741], [7.652618, 4.440719, 11.834262], [6.259896, 6.751729, 11.157071], [7.652856, 0.753652, 10.584996], [6.259896, 3.062767, 9.905402], [7.653182, 5.349093, 9.160394], [6.259896, 7.687679, 8.604355], [7.652226, 1.687218, 7.965876], [6.259896, 3.998853, 7.175927], [7.653125, 6.261037, 6.521141], [6.259896, 0.235573, 6.014558]]}}, {"cell": "Σ9(221) tilt boundary with one Cu", "site": "in place of one Pt, 0.0 Å from site 5, with like sites only 2.76 Å apart, 12 neighbours at 2.73–2.86 Å and the next at 3.82", "energy_from_the_grain_eV": 0.046, "k_mesh": [4, 4, 2], "energy_eV": -1197620.772428838, "stress_GPa": [[3.8855, -0.0, -0.0], [-0.0, 2.7427, 0.1512], [-0.0, 0.1512, -0.623]], "total_site_moment_bohr_magnetons": 0.0, "start_made_by": "relaxation in the learned potential PET-OMat", "start_angstrom": {"symbols": ["Pt", "Pt", "Pt", "Pt", "Pt", "Pt", "Pt", "Pt", "Pt", "Pt", "Pt", "Pt", "Pt", "Pt", "Pt", "Pt", "Pt", "Pt", "Pt", "Pt", "Pt", "Pt", "Pt", "Pt", "Pt", "Pt", "Pt", "Pt", "Pt", "Pt", "Pt", "Pt", "Pt", "Pt", "Pt", "Pt", "Pt", "Pt", "Pt", "Pt", "Cu", "Pt", "Pt", "Pt", "Pt", "Pt", "Pt", "Pt", "Pt", "Pt", "Pt", "Pt", "Pt", "Pt", "Pt", "Pt", "Pt", "Pt", "Pt", "Pt", "Pt", "Pt", "Pt", "Pt", "Pt", "Pt", "Pt", "Pt", "Pt", "Pt", "Pt", "Pt", "Pt", "Pt", "Pt", "Pt", "Pt", "Pt", "Pt", "Pt", "Pt", "Pt", "Pt", "Pt", "Pt", "Pt", "Pt", "Pt", "Pt", "Pt", "Pt", "Pt", "Pt", "Pt", "Pt", "Pt"], "cell": [[8.357578, 0.0, 0.0], [0.0, 8.357578, 0.0], [0.0, -0.835758, 21.700238]], "positions": [[0.688048, 4.973789, 16.370774], [2.084789, 0.80016, 17.549006], [0.689353, 3.094532, 18.17612], [2.080454, 5.428862, 18.692895], [0.688934, -0.666638, 19.349003], [2.099147, 1.634671, 20.153824], [0.687526, 4.01801, 20.766995], [2.088901, 6.400526, 21.339761], [0.735383, 1.113995, 0.401926], [2.099287, 3.423897, 0.979394], [0.687882, 5.866397, 1.595888], [2.099181, 8.194682, 2.363785], [0.689865, 2.074773, 3.058051], [2.079842, 4.417303, 3.554179], [0.682948, 6.708656, 4.194358], [2.083057, 2.533152, 5.364205], [2.080665, 7.272256, 15.727229], [0.687835, 1.250285, 15.224159], [2.082125, 3.510748, 14.559113], [0.688692, 5.823404, 13.766081], [2.080925, -0.179243, 13.136411], [0.68869, 2.158434, 12.578959], [2.081387, 4.444974, 11.831388], [0.688413, 6.753607, 11.150683], [2.081038, 0.756246, 10.584659], [0.688301, 3.065799, 9.905324], [2.081779, 5.351747, 9.156062], [0.688794, 7.689845, 8.599847], [2.081387, 1.687652, 7.969547], [0.689344, 4.001624, 7.17795], [2.082997, 6.262487, 6.508639], [0.689085, 0.240332, 6.011451], [3.474037, 4.973756, 16.375185], [4.863285, 0.80016, 17.549006], [3.474037, 3.093747, 18.19511], [4.86762, 5.428862, 18.692895], [3.474037, -0.655842, 19.380482], [4.848927, 1.634671, 20.153824], [3.474037, 4.06072, 20.763531], [4.859173, 6.400526, 21.339761], [3.474037, 1.117414, 0.386408], [4.848787, 3.423897, 0.979394], [3.474037, 5.849963, 1.599694], [4.848892, 8.194682, 2.363785], [3.474037, 2.105162, 3.018439], [4.868232, 4.417303, 3.554179], [3.474037, 6.732122, 4.177816], [4.865016, 2.533152, 5.364205], [4.867409, 7.272256, 15.727229], [3.474037, 1.247075, 15.22556], [4.865949, 3.510748, 14.559113], [3.474037, 5.823542, 13.768398], [4.867149, -0.179243, 13.136411], [3.474037, 2.158102, 12.579861], [4.866687, 4.444974, 11.831388], [3.474037, 6.753899, 11.152187], [4.867035, 0.756246, 10.584659], [3.474037, 3.065632, 9.90519], [4.866295, 5.351747, 9.156062], [3.474037, 7.688851, 8.600459], [4.866687, 1.687652, 7.969547], [3.474037, 3.999369, 7.175759], [4.865077, 6.262487, 6.508639], [3.474037, 0.239617, 6.01234], [6.260026, 4.973789, 16.370774], [7.652826, 0.797738, 17.540818], [6.258721, 3.094532, 18.17612], [7.652826, 5.419684, 18.689993], [6.25914, -0.666638, 19.349003], [7.652826, 1.63367, 20.144418], [6.260548, 4.01801, 20.766995], [7.652826, 6.391122, 21.329003], [6.212691, 1.113995, 0.401926], [7.652826, 3.426134, 0.989209], [6.260192, 5.866397, 1.595888], [7.652826, 8.182989, 2.369846], [6.258209, 2.074773, 3.058051], [7.652826, 4.414531, 3.551331], [6.265126, 6.708656, 4.194358], [7.652826, 2.539358, 5.368292], [7.652826, 7.271554, 15.720345], [6.260239, 1.250285, 15.224159], [7.652826, 3.511404, 14.55626], [6.259382, 5.823404, 13.766081], [7.652826, -0.17894, 13.133293], [6.259383, 2.158434, 12.578959], [7.652826, 4.445516, 11.829765], [6.259661, 6.753607, 11.150683], [7.652826, 0.757054, 10.584169], [6.259772, 3.065799, 9.905324], [7.652826, 5.35253, 9.155278], [6.25928, 7.689845, 8.599847], [7.652826, 1.688683, 7.969602], [6.25873, 4.001624, 7.17795], [7.652826, 6.265361, 6.51435], [6.258989, 0.240332, 6.011451]]}, "relaxed_by_dft_angstrom": {"symbols": ["Pt", "Pt", "Pt", "Pt", "Pt", "Pt", "Pt", "Pt", "Pt", "Pt", "Pt", "Pt", "Pt", "Pt", "Pt", "Pt", "Pt", "Pt", "Pt", "Pt", "Pt", "Pt", "Pt", "Pt", "Pt", "Pt", "Pt", "Pt", "Pt", "Pt", "Pt", "Pt", "Pt", "Pt", "Pt", "Pt", "Pt", "Pt", "Pt", "Pt", "Cu", "Pt", "Pt", "Pt", "Pt", "Pt", "Pt", "Pt", "Pt", "Pt", "Pt", "Pt", "Pt", "Pt", "Pt", "Pt", "Pt", "Pt", "Pt", "Pt", "Pt", "Pt", "Pt", "Pt", "Pt", "Pt", "Pt", "Pt", "Pt", "Pt", "Pt", "Pt", "Pt", "Pt", "Pt", "Pt", "Pt", "Pt", "Pt", "Pt", "Pt", "Pt", "Pt", "Pt", "Pt", "Pt", "Pt", "Pt", "Pt", "Pt", "Pt", "Pt", "Pt", "Pt", "Pt", "Pt"], "cell": [[8.357578, 0.0, 0.0], [0.0, 8.357578, 0.0], [0.0, -0.835758, 21.700238]], "positions": [[0.689284, 4.982278, 16.378023], [2.086054, 0.800791, 17.54786], [0.686963, 3.092942, 18.169551], [2.0815, 5.427465, 18.70565], [0.687275, -0.670728, 19.348766], [2.100062, 1.630715, 20.152114], [0.685679, 4.00855, 20.767521], [2.090057, 6.40612, 21.345272], [0.740326, 1.115271, 0.402188], [2.099717, 3.424184, 0.974366], [0.689469, 5.871294, 1.593735], [2.099161, 8.192268, 2.368815], [0.68915, 2.076116, 3.050339], [2.077549, 4.414738, 3.550533], [0.68238, 6.704141, 4.198039], [2.08527, 2.528267, 5.35795], [2.081335, 7.271665, 15.728118], [0.688283, 1.25152, 15.223763], [2.082079, 3.511985, 14.562758], [0.689165, 5.822895, 13.768325], [2.081224, -0.178619, 13.138339], [0.688471, 2.158822, 12.578765], [2.080914, 4.443836, 11.832103], [0.688454, 6.754974, 11.153051], [2.081188, 0.756868, 10.582195], [0.688353, 3.067545, 9.904009], [2.081541, 5.353574, 9.157095], [0.688701, 7.691491, 8.59858], [2.082416, 1.690462, 7.967039], [0.68863, 4.001341, 7.174185], [2.08188, 6.263304, 6.511634], [0.68895, 0.242038, 6.008027], [3.474037, 4.978782, 16.382155], [4.86202, 0.800791, 17.54786], [3.474037, 3.094015, 18.197138], [4.866574, 5.427465, 18.70565], [3.474037, -0.650904, 19.390486], [4.848012, 1.630715, 20.152114], [3.474037, 4.058638, 20.769028], [4.858017, 6.40612, 21.345272], [3.474037, 1.114952, 0.393539], [4.848357, 3.424184, 0.974366], [3.474037, 5.853749, 1.601779], [4.848913, 8.192268, 2.368815], [3.474037, 2.111429, 2.997993], [4.870525, 4.414738, 3.550533], [3.474037, 6.715856, 4.185405], [4.862804, 2.528267, 5.35795], [4.866739, 7.271665, 15.728118], [3.474037, 1.247875, 15.226045], [4.865995, 3.511985, 14.562758], [3.474037, 5.821198, 13.769792], [4.86685, -0.178619, 13.138339], [3.474037, 2.157827, 12.580236], [4.86716, 4.443836, 11.832103], [3.474037, 6.754395, 11.155014], [4.866886, 0.756868, 10.582195], [3.474037, 3.067622, 9.903675], [4.866533, 5.353574, 9.157095], [3.474037, 7.690776, 8.598514], [4.865658, 1.690462, 7.967039], [3.474037, 4.003087, 7.172309], [4.866194, 6.263304, 6.511634], [3.474037, 0.239413, 6.00636], [6.25879, 4.982278, 16.378023], [7.652826, 0.795327, 17.536865], [6.261111, 3.092942, 18.169551], [7.652826, 5.412694, 18.701018], [6.260799, -0.670728, 19.348766], [7.652826, 1.619554, 20.13588], [6.262395, 4.00855, 20.767521], [7.652826, 6.391477, 21.331668], [6.207748, 1.115271, 0.402188], [7.652826, 3.427315, 0.984153], [6.258605, 5.871294, 1.593735], [7.652826, 8.182952, 2.370103], [6.258924, 2.076116, 3.050339], [7.652826, 4.417944, 3.545331], [6.265694, 6.704141, 4.198039], [7.652826, 2.539218, 5.359303], [7.652826, 7.272277, 15.719208], [6.259791, 1.25152, 15.223763], [7.652826, 3.513417, 14.5603], [6.258909, 5.822895, 13.768325], [7.652826, -0.177753, 13.133886], [6.259603, 2.158822, 12.578765], [7.652826, 4.445501, 11.83091], [6.25962, 6.754974, 11.153051], [7.652826, 0.758095, 10.581637], [6.259721, 3.067545, 9.904009], [7.652826, 5.353941, 9.156317], [6.259373, 7.691491, 8.59858], [7.652826, 1.690719, 7.967083], [6.259444, 4.001341, 7.174185], [7.652826, 6.267826, 6.517172], [6.259124, 0.242038, 6.008027]]}}, {"cell": "Σ9(221) tilt boundary with one Cu", "site": "in place of one Pt, 0.0 Å from site 10, with like sites only 2.77 Å apart, 12 neighbours at 2.70–2.79 Å and the next at 3.88", "energy_from_the_grain_eV": 0.152, "k_mesh": [4, 4, 2], "energy_eV": -1197620.6669864473, "stress_GPa": [[3.9032, -0.0, -0.0], [-0.0, 2.7833, 0.0732], [-0.0, 0.0732, -0.6215]], "total_site_moment_bohr_magnetons": 0.0, "start_made_by": "relaxation in the learned potential PET-OMat", "start_angstrom": {"symbols": ["Pt", "Pt", "Pt", "Pt", "Pt", "Pt", "Pt", "Pt", "Pt", "Pt", "Pt", "Pt", "Pt", "Pt", "Pt", "Pt", "Pt", "Pt", "Pt", "Pt", "Pt", "Pt", "Pt", "Pt", "Pt", "Pt", "Pt", "Pt", "Pt", "Pt", "Pt", "Pt", "Pt", "Pt", "Pt", "Pt", "Pt", "Pt", "Pt", "Pt", "Pt", "Pt", "Pt", "Pt", "Pt", "Pt", "Pt", "Pt", "Pt", "Pt", "Pt", "Pt", "Pt", "Pt", "Pt", "Pt", "Pt", "Pt", "Pt", "Pt", "Pt", "Pt", "Pt", "Pt", "Pt", "Pt", "Pt", "Pt", "Pt", "Pt", "Pt", "Pt", "Pt", "Pt", "Pt", "Pt", "Pt", "Pt", "Pt", "Pt", "Pt", "Pt", "Pt", "Cu", "Pt", "Pt", "Pt", "Pt", "Pt", "Pt", "Pt", "Pt", "Pt", "Pt", "Pt", "Pt"], "cell": [[8.357578, 0.0, 0.0], [0.0, 8.357578, 0.0], [0.0, -0.835758, 21.700238]], "positions": [[0.68524, 4.965489, 16.355487], [2.081107, 0.786592, 17.526571], [0.688635, 3.086383, 18.165705], [2.081107, 5.420457, 18.666553], [0.686429, -0.670155, 19.332749], [2.081107, 1.647526, 20.128693], [0.687939, 4.05055, 20.746488], [2.081107, 6.388221, 21.321715], [0.687405, 1.11841, 0.404762], [2.081107, 3.456421, 0.981035], [0.687899, 5.859889, 1.599342], [2.081107, 8.178211, 2.395026], [0.687595, 2.088298, 3.061021], [2.081107, 4.421277, 3.562626], [0.687283, 6.719064, 4.201985], [2.081107, 2.538927, 5.372078], [2.081107, 7.25392, 15.701512], [0.690561, 1.232062, 15.205702], [2.081107, 3.524469, 14.540409], [0.642412, 5.829055, 13.764305], [2.081107, -0.187978, 13.128931], [0.688339, 2.171405, 12.575132], [2.081107, 4.459021, 11.843483], [0.68719, 6.750256, 11.160514], [2.081107, 0.754326, 10.589577], [0.689732, 3.059232, 9.910976], [2.081107, 5.346728, 9.164906], [0.686879, 7.683326, 8.610265], [2.081107, 1.683297, 7.975162], [0.686884, 3.996629, 7.191375], [2.081107, 6.257754, 6.520106], [0.689997, 0.239495, 6.026664], [3.476975, 4.965489, 16.355487], [4.870275, 0.789826, 17.527239], [3.47358, 3.086383, 18.165705], [4.869773, 5.419414, 18.661861], [3.475785, -0.670155, 19.332749], [4.868184, 1.65052, 20.125708], [3.474276, 4.05055, 20.746488], [4.867177, 6.38696, 21.322362], [3.474809, 1.11841, 0.404762], [4.867637, 3.457054, 0.979861], [3.474315, 5.859889, 1.599342], [4.867306, 8.177129, 2.39629], [3.474619, 2.088298, 3.061021], [4.866982, 4.419409, 3.563798], [3.474931, 6.719064, 4.201985], [4.867736, 2.539504, 5.37708], [4.873499, 7.256942, 15.69861], [3.471654, 1.232062, 15.205702], [4.877508, 3.535883, 14.536008], [3.519802, 5.829055, 13.764305], [4.880102, -0.198057, 13.143555], [3.473875, 2.171405, 12.575132], [4.885229, 4.461786, 11.860899], [3.475024, 6.750256, 11.160514], [4.867863, 0.745018, 10.598674], [3.472482, 3.059232, 9.910976], [4.86989, 5.347353, 9.181822], [3.475335, 7.683326, 8.610265], [4.870153, 1.683584, 7.982915], [3.47533, 3.996629, 7.191375], [4.867255, 6.259028, 6.526233], [3.472217, 0.239495, 6.026664], [6.259896, 4.994146, 16.328938], [7.649518, 0.789826, 17.527239], [6.259896, 3.095721, 18.146075], [7.650019, 5.419414, 18.661861], [6.259896, -0.670104, 19.337407], [7.651608, 1.65052, 20.125708], [6.259896, 4.048558, 20.740836], [7.652615, 6.38696, 21.322362], [6.259896, 1.118232, 0.405195], [7.652155, 3.457054, 0.979861], [6.259896, 5.858324, 1.5986], [7.652486, 8.177129, 2.39629], [6.259896, 2.086551, 3.062663], [7.652811, 4.419409, 3.563798], [6.259896, 6.716941, 4.203195], [7.652056, 2.539504, 5.37708], [7.646293, 7.256942, 15.69861], [6.259896, 1.269763, 15.22091], [7.642284, 3.535883, 14.536008], [6.259896, 5.843122, 13.75368], [7.63969, -0.198057, 13.143555], [6.259896, 2.14671, 12.588845], [7.634563, 4.461786, 11.860899], [6.259896, 6.745718, 11.189306], [7.65193, 0.745018, 10.598674], [6.259896, 3.062437, 9.935735], [7.649902, 5.347353, 9.181822], [6.259896, 7.683399, 8.610149], [7.649639, 1.683584, 7.982915], [6.259896, 3.996551, 7.199837], [7.652537, 6.259028, 6.526233], [6.259896, 0.238711, 6.027179]]}, "relaxed_by_dft_angstrom": {"symbols": ["Pt", "Pt", "Pt", "Pt", "Pt", "Pt", "Pt", "Pt", "Pt", "Pt", "Pt", "Pt", "Pt", "Pt", "Pt", "Pt", "Pt", "Pt", "Pt", "Pt", "Pt", "Pt", "Pt", "Pt", "Pt", "Pt", "Pt", "Pt", "Pt", "Pt", "Pt", "Pt", "Pt", "Pt", "Pt", "Pt", "Pt", "Pt", "Pt", "Pt", "Pt", "Pt", "Pt", "Pt", "Pt", "Pt", "Pt", "Pt", "Pt", "Pt", "Pt", "Pt", "Pt", "Pt", "Pt", "Pt", "Pt", "Pt", "Pt", "Pt", "Pt", "Pt", "Pt", "Pt", "Pt", "Pt", "Pt", "Pt", "Pt", "Pt", "Pt", "Pt", "Pt", "Pt", "Pt", "Pt", "Pt", "Pt", "Pt", "Pt", "Pt", "Pt", "Pt", "Cu", "Pt", "Pt", "Pt", "Pt", "Pt", "Pt", "Pt", "Pt", "Pt", "Pt", "Pt", "Pt"], "cell": [[8.357578, 0.0, 0.0], [0.0, 8.357578, 0.0], [0.0, -0.835758, 21.700238]], "positions": [[0.687014, 4.960115, 16.360377], [2.081107, 0.80194, 17.517186], [0.686051, 3.086078, 18.170671], [2.081107, 5.422733, 18.667255], [0.688831, -0.664644, 19.327892], [2.081107, 1.646772, 20.129176], [0.687592, 4.050996, 20.746571], [2.081107, 6.389369, 21.320773], [0.688166, 1.11715, 0.405761], [2.081107, 3.456512, 0.979999], [0.687013, 5.859465, 1.597687], [2.081107, 8.171189, 2.396779], [0.688233, 2.080156, 3.060857], [2.081107, 4.416364, 3.555541], [0.686734, 6.704992, 4.205773], [2.081107, 2.544706, 5.372129], [2.081107, 7.250943, 15.70688], [0.688359, 1.223301, 15.193683], [2.081107, 3.520671, 14.534427], [0.639805, 5.827014, 13.770143], [2.081107, -0.190024, 13.127134], [0.688306, 2.171921, 12.568566], [2.081107, 4.469206, 11.84042], [0.688001, 6.757069, 11.161618], [2.081107, 0.756948, 10.581492], [0.69185, 3.062071, 9.908508], [2.081107, 5.35505, 9.167947], [0.686119, 7.688027, 8.602606], [2.081107, 1.683073, 7.966138], [0.686116, 4.000715, 7.196709], [2.081107, 6.257244, 6.520795], [0.690198, 0.241077, 6.015604], [3.4752, 4.960115, 16.360377], [4.870783, 0.798876, 17.519735], [3.476164, 3.086078, 18.170671], [4.866969, 5.428728, 18.666019], [3.473383, -0.664644, 19.327892], [4.868474, 1.649432, 20.125947], [3.474622, 4.050996, 20.746571], [4.867267, 6.389895, 21.320482], [3.474048, 1.11715, 0.405761], [4.867261, 3.455841, 0.978941], [3.475201, 5.859465, 1.597687], [4.867403, 8.170583, 2.397187], [3.473981, 2.080156, 3.060857], [4.86744, 4.412101, 3.558857], [3.47548, 6.704992, 4.205773], [4.868159, 2.542261, 5.379274], [4.873428, 7.251962, 15.701068], [3.473855, 1.223301, 15.193683], [4.876953, 3.534513, 14.537346], [3.522409, 5.827014, 13.770143], [4.882268, -0.208145, 13.144446], [3.473908, 2.171921, 12.568566], [4.886734, 4.463391, 11.869744], [3.474214, 6.757069, 11.161618], [4.867098, 0.744644, 10.595053], [3.470364, 3.062071, 9.908508], [4.871185, 5.353745, 9.193521], [3.476095, 7.688027, 8.602606], [4.871298, 1.687153, 7.981254], [3.476099, 4.000715, 7.196709], [4.867196, 6.262763, 6.533322], [3.472016, 0.241077, 6.015604], [6.259896, 4.996657, 16.337676], [7.649009, 0.798876, 17.519735], [6.259896, 3.101904, 18.154104], [7.652823, 5.428728, 18.666019], [6.259896, -0.663034, 19.33244], [7.651318, 1.649432, 20.125947], [6.259896, 4.05093, 20.743536], [7.652525, 6.389895, 21.320482], [6.259896, 1.118073, 0.407052], [7.652531, 3.455841, 0.978941], [6.259896, 5.858491, 1.597596], [7.652389, 8.170583, 2.397187], [6.259896, 2.078378, 3.062794], [7.652353, 4.412101, 3.558857], [6.259896, 6.702336, 4.207305], [7.651633, 2.542261, 5.379274], [7.646365, 7.251962, 15.701068], [6.259896, 1.264478, 15.20807], [7.642839, 3.534513, 14.537346], [6.259896, 5.833213, 13.770687], [7.637524, -0.208145, 13.144446], [6.259896, 2.140463, 12.587735], [7.633058, 4.463391, 11.869744], [6.259896, 6.746689, 11.202342], [7.652694, 0.744644, 10.595053], [6.259896, 3.064678, 9.941909], [7.648607, 5.353745, 9.193521], [6.259896, 7.690365, 8.605191], [7.648494, 1.687153, 7.981254], [6.259896, 4.002037, 7.207403], [7.652596, 6.262763, 6.533322], [6.259896, 0.240585, 6.017349]]}}, {"cell": "clean Σ5(100) twist boundary", "k_mesh": [4, 4, 2], "energy_eV": -1253672.4821451278, "stress_GPa": [[2.4129, -0.0, 0.0], [-0.0, 2.4129, -0.0], [0.0, -0.0, -0.9947]], "total_site_moment_bohr_magnetons": 0.0, "start_made_by": "relaxation in the learned potential PET-OMat", "start_angstrom": {"symbols": ["Pt", "Pt", "Pt", "Pt", "Pt", "Pt", "Pt", "Pt", "Pt", "Pt", "Pt", "Pt", "Pt", "Pt", "Pt", "Pt", "Pt", "Pt", "Pt", "Pt", "Pt", "Pt", "Pt", "Pt", "Pt", "Pt", "Pt", "Pt", "Pt", "Pt", "Pt", "Pt", "Pt", "Pt", "Pt", "Pt", "Pt", "Pt", "Pt", "Pt", "Pt", "Pt", "Pt", "Pt", "Pt", "Pt", "Pt", "Pt", "Pt", "Pt", "Pt", "Pt", "Pt", "Pt", "Pt", "Pt", "Pt", "Pt", "Pt", "Pt", "Pt", "Pt", "Pt", "Pt", "Pt", "Pt", "Pt", "Pt", "Pt", "Pt", "Pt", "Pt", "Pt", "Pt", "Pt", "Pt", "Pt", "Pt", "Pt", "Pt", "Pt", "Pt", "Pt", "Pt", "Pt", "Pt", "Pt", "Pt", "Pt", "Pt", "Pt", "Pt", "Pt", "Pt", "Pt", "Pt", "Pt", "Pt", "Pt", "Pt"], "cell": [[8.357578, -2.785859, 0.0], [2.785859, 8.357578, 0.0], [0.0, 0.0, 20.254744]], "positions": [[8.416863, 2.806473, 16.38125], [2.733292, 2.79215, 16.38125], [2.79638, 5.529245, 16.38125], [5.575078, 2.799312, 16.063227], [8.353775, 0.069378, 16.38125], [9.761777, 4.234107, 18.28281], [4.224013, 4.184331, 18.28281], [6.926142, 1.414292, 18.28281], [1.388378, 1.364517, 18.28281], [1.396289, 4.192241, 18.35527], [8.360937, -2.772407, 0.010568], [8.36079, -0.001973, 0.010568], [8.345511, 2.799459, 0.010568], [2.804644, 2.799164, 0.010568], [2.789365, 5.600597, 0.010568], [1.388378, 1.364517, 1.993071], [9.753866, 1.406382, 1.92061], [9.761777, 4.234107, 1.993071], [4.224013, 4.184331, 1.993071], [6.926142, 1.414292, 1.993071], [2.733292, 2.79215, 3.894631], [2.79638, 5.529245, 3.894631], [8.360937, -2.772407, 4.212654], [8.353775, 0.069378, 3.894631], [8.416863, 2.806473, 3.894631], [3.107089, 6.461373, 14.022003], [8.043066, -0.862749, 14.022003], [7.484735, 3.117183, 14.022003], [9.753866, 1.406382, 14.340026], [3.66542, 2.481441, 14.022003], [7.842003, 1.109005, 12.120443], [1.693665, 2.280378, 12.120443], [9.45649, 3.318245, 12.120443], [3.308152, 4.489618, 12.120443], [8.360937, -2.772407, 12.047982], [9.753866, 1.406382, 10.13794], [3.612547, 2.529863, 10.13794], [3.058666, 6.4085, 10.13794], [8.091489, -0.809877, 10.13794], [7.537608, 3.06876, 10.13794], [3.308152, 4.489618, 8.155438], [5.575078, 2.799312, 8.227898], [7.842003, 1.109005, 8.155438], [1.693665, 2.280378, 8.155438], [9.45649, 3.318245, 8.155438], [8.043066, -0.862749, 6.253878], [7.484735, 3.117183, 6.253878], [9.753866, 1.406382, 5.935855], [3.66542, 2.481441, 6.253878], [3.107089, 6.461373, 6.253878], [2.845144, 0.020614, 16.38125], [8.305011, 5.578009, 16.38125], [5.582239, -0.042474, 16.38125], [8.360937, -2.772407, 16.063227], [5.567916, 5.641097, 16.38125], [4.190058, 1.448247, 18.28281], [7.009873, -1.387388, 18.28281], [4.140283, 6.986011, 18.28281], [6.960097, 4.150376, 18.28281], [4.182148, -1.379477, 18.35527], [5.575078, 2.799312, 0.010568], [5.57493, 5.569745, 0.010568], [2.773793, 0.0136, 0.010568], [8.376362, 5.585024, 0.010568], [5.575225, 0.028878, 0.010568], [6.960097, 4.150376, 1.993071], [4.182148, -1.379477, 1.92061], [4.190058, 1.448247, 1.993071], [7.009873, -1.387388, 1.993071], [4.140283, 6.986011, 1.993071], [8.305011, 5.578009, 3.894631], [5.582239, -0.042474, 3.894631], [5.575078, 2.799312, 4.212654], [5.567916, 5.641097, 3.894631], [2.845144, 0.020614, 3.894631], [5.892948, 0.889654, 14.022003], [5.257207, 4.708969, 14.022003], [1.913017, 0.331323, 14.022003], [4.182148, -1.379477, 14.340026], [9.237138, 5.2673, 14.022003], [5.056144, 6.680724, 12.120443], [7.265384, 5.066238, 12.120443], [3.884771, 0.532386, 12.120443], [6.094011, -1.0821, 12.120443], [5.575078, 2.799312, 12.047982], [4.182148, -1.379477, 10.13794], [9.184266, 5.315723, 10.13794], [5.844526, 0.836781, 10.13794], [5.305629, 4.761842, 10.13794], [1.965889, 0.282901, 10.13794], [6.094011, -1.0821, 8.155438], [8.360937, -2.772407, 8.227898], [5.056144, 6.680724, 8.155438], [7.265384, 5.066238, 8.155438], [3.884771, 0.532386, 8.155438], [5.257207, 4.708969, 6.253878], [1.913017, 0.331323, 6.253878], [4.182148, -1.379477, 5.935855], [9.237138, 5.2673, 6.253878], [5.892948, 0.889654, 6.253878]]}, "relaxed_by_dft_angstrom": {"symbols": ["Pt", "Pt", "Pt", "Pt", "Pt", "Pt", "Pt", "Pt", "Pt", "Pt", "Pt", "Pt", "Pt", "Pt", "Pt", "Pt", "Pt", "Pt", "Pt", "Pt", "Pt", "Pt", "Pt", "Pt", "Pt", "Pt", "Pt", "Pt", "Pt", "Pt", "Pt", "Pt", "Pt", "Pt", "Pt", "Pt", "Pt", "Pt", "Pt", "Pt", "Pt", "Pt", "Pt", "Pt", "Pt", "Pt", "Pt", "Pt", "Pt", "Pt", "Pt", "Pt", "Pt", "Pt", "Pt", "Pt", "Pt", "Pt", "Pt", "Pt", "Pt", "Pt", "Pt", "Pt", "Pt", "Pt", "Pt", "Pt", "Pt", "Pt", "Pt", "Pt", "Pt", "Pt", "Pt", "Pt", "Pt", "Pt", "Pt", "Pt", "Pt", "Pt", "Pt", "Pt", "Pt", "Pt", "Pt", "Pt", "Pt", "Pt", "Pt", "Pt", "Pt", "Pt", "Pt", "Pt", "Pt", "Pt", "Pt", "Pt"], "cell": [[8.357578, -2.785859, 0.0], [2.785859, 8.357578, 0.0], [0.0, 0.0, 20.254744]], "positions": [[8.420555, 2.809846, 16.383291], [2.7296, 2.788777, 16.383291], [2.799753, 5.525553, 16.383291], [5.575078, 2.799312, 16.02925], [8.350402, 0.07307, 16.383291], [9.752574, 4.247241, 18.284519], [4.237148, 4.193533, 18.284519], [6.913007, 1.40509, 18.284519], [1.397581, 1.351382, 18.284519], [1.396289, 4.192241, 18.360767], [8.360937, -2.772407, 0.010568], [8.372102, -0.00792, 0.010568], [8.339564, 2.788147, 0.010568], [2.810591, 2.810477, 0.010568], [2.778053, 5.606543, 0.010568], [1.397581, 1.351382, 1.991362], [9.753867, 1.406382, 1.915114], [9.752574, 4.247241, 1.991362], [4.237148, 4.193533, 1.991362], [6.913007, 1.40509, 1.991362], [2.7296, 2.788777, 3.892589], [2.799753, 5.525553, 3.892589], [8.360937, -2.772407, 4.246631], [8.350402, 0.07307, 3.892589], [8.420555, 2.809846, 3.892589], [3.112002, 6.462302, 14.019961], [8.038153, -0.863679, 14.019961], [7.483805, 3.122096, 14.019961], [9.753867, 1.406382, 14.374003], [3.66635, 2.476527, 14.019961], [7.84699, 1.093762, 12.118734], [1.708908, 2.285364, 12.118734], [9.441247, 3.313259, 12.118734], [3.303165, 4.504861, 12.118734], [8.360937, -2.772407, 12.042486], [9.753867, 1.406382, 10.13794], [3.614577, 2.542481, 10.13794], [3.046048, 6.41053, 10.13794], [8.104107, -0.811906, 10.13794], [7.535578, 3.056142, 10.13794], [3.303165, 4.504861, 8.157147], [5.575078, 2.799312, 8.233395], [7.84699, 1.093762, 8.157147], [1.708908, 2.285364, 8.157147], [9.441247, 3.313259, 8.157147], [8.038153, -0.863679, 6.255919], [7.483805, 3.122096, 6.255919], [9.753867, 1.406382, 5.901878], [3.66635, 2.476527, 6.255919], [3.112002, 6.462302, 6.255919], [2.848836, 0.023987, 16.383291], [8.301319, 5.574636, 16.383291], [5.585612, -0.046166, 16.383291], [8.360937, -2.772407, 16.02925], [5.564543, 5.644789, 16.383291], [4.180856, 1.461382, 18.284519], [7.023007, -1.378185, 18.284519], [4.127148, 6.976808, 18.284519], [6.969299, 4.137241, 18.284519], [4.182148, -1.379477, 18.360767], [5.575078, 2.799312, 0.010568], [5.586243, 5.563799, 0.010568], [2.767846, 0.002287, 0.010568], [8.382309, 5.596336, 0.010568], [5.563913, 0.034825, 0.010568], [6.969299, 4.137241, 1.991362], [4.182148, -1.379477, 1.915114], [4.180856, 1.461382, 1.991362], [7.023007, -1.378185, 1.991362], [4.127148, 6.976808, 1.991362], [8.301319, 5.574636, 3.892589], [5.585612, -0.046166, 3.892589], [5.575078, 2.799312, 4.246631], [5.564543, 5.644789, 3.892589], [2.848836, 0.023987, 3.892589], [5.897862, 0.890584, 14.019961], [5.252293, 4.70804, 14.019961], [1.912087, 0.336237, 14.019961], [4.182148, -1.379477, 14.374003], [9.238068, 5.262387, 14.019961], [5.06113, 6.665481, 12.118734], [7.280627, 5.071224, 12.118734], [3.869528, 0.5274, 12.118734], [6.089025, -1.066858, 12.118734], [5.575078, 2.799312, 12.042486], [4.182148, -1.379477, 10.13794], [9.186296, 5.328341, 10.13794], [5.831908, 0.838811, 10.13794], [5.318247, 4.759812, 10.13794], [1.963859, 0.270283, 10.13794], [6.089025, -1.066858, 8.157147], [8.360937, -2.772407, 8.233395], [5.06113, 6.665481, 8.157147], [7.280627, 5.071224, 8.157147], [3.869528, 0.5274, 8.157147], [5.252293, 4.70804, 6.255919], [1.912087, 0.336237, 6.255919], [4.182148, -1.379477, 5.901878], [9.238068, 5.262387, 6.255919], [5.897862, 0.890584, 6.255919]]}}, {"cell": "Σ5(100) twist boundary with one Cu", "site": "in place of one Pt, 0.0 Å from site 4, 12 neighbours at 2.72–2.73 Å and the next at 3.95", "energy_from_the_grain_eV": -0.028, "k_mesh": [4, 4, 2], "energy_eV": -1247767.5065499204, "stress_GPa": [[2.9961, -0.0, -0.0], [-0.0, 2.9961, -0.0], [-0.0, -0.0, -0.4956]], "total_site_moment_bohr_magnetons": 0.0, "start_made_by": "relaxation in the learned potential PET-OMat", "start_angstrom": {"symbols": ["Pt", "Pt", "Pt", "Pt", "Pt", "Pt", "Pt", "Pt", "Pt", "Pt", "Cu", "Pt", "Pt", "Pt", "Pt", "Pt", "Pt", "Pt", "Pt", "Pt", "Pt", "Pt", "Pt", "Pt", "Pt", "Pt", "Pt", "Pt", "Pt", "Pt", "Pt", "Pt", "Pt", "Pt", "Pt", "Pt", "Pt", "Pt", "Pt", "Pt", "Pt", "Pt", "Pt", "Pt", "Pt", "Pt", "Pt", "Pt", "Pt", "Pt", "Pt", "Pt", "Pt", "Pt", "Pt", "Pt", "Pt", "Pt", "Pt", "Pt", "Pt", "Pt", "Pt", "Pt", "Pt", "Pt", "Pt", "Pt", "Pt", "Pt", "Pt", "Pt", "Pt", "Pt", "Pt", "Pt", "Pt", "Pt", "Pt", "Pt", "Pt", "Pt", "Pt", "Pt", "Pt", "Pt", "Pt", "Pt", "Pt", "Pt", "Pt", "Pt", "Pt", "Pt", "Pt", "Pt", "Pt", "Pt", "Pt", "Pt"], "cell": [[8.357578, -2.785859, 0.0], [2.785859, 8.357578, 0.0], [0.0, 0.0, 20.254744]], "positions": [[8.417525, 2.803302, 16.394226], [2.734064, 2.802259, 16.394226], [2.801862, 5.546462, 16.408985], [5.575795, 2.80278, 16.038717], [8.349727, 0.059099, 16.408985], [9.770981, 4.265816, 18.317682], [4.237003, 4.208597, 18.297024], [6.914586, 1.396964, 18.297024], [1.380607, 1.339744, 18.317682], [1.397006, 4.19571, 18.382095], [8.361654, -2.768938, 0.015311], [8.377037, -0.04106, 0.015311], [8.340985, 2.797226, 0.015311], [2.810604, 2.808335, 0.015311], [2.774552, 5.64662, 0.015311], [1.380607, 1.339744, 1.967683], [9.754584, 1.409851, 1.90327], [9.770981, 4.265816, 1.967683], [4.237003, 4.208597, 1.988341], [6.914586, 1.396964, 1.988341], [2.734064, 2.802259, 3.891139], [2.801862, 5.546462, 3.876381], [8.361654, -2.768938, 4.241835], [8.349727, 0.059099, 3.876381], [8.417525, 2.803302, 3.891139], [3.110322, 6.462295, 14.03185], [8.041267, -0.856735, 14.03185], [7.485189, 3.123994, 14.028712], [9.754584, 1.409851, 14.392755], [3.6664, 2.481567, 14.028712], [7.846565, 1.096076, 12.125522], [1.709019, 2.289129, 12.127907], [9.442569, 3.31643, 12.127907], [3.305024, 4.509485, 12.125522], [8.361654, -2.768938, 12.052332], [9.754584, 1.409851, 10.142683], [3.613549, 2.547023, 10.142683], [3.04579, 6.415027, 10.142683], [8.1058, -0.809465, 10.142683], [7.53804, 3.058538, 10.142683], [3.305024, 4.509485, 8.159843], [5.575795, 2.80278, 8.237431], [7.846565, 1.096076, 8.159843], [1.709019, 2.289129, 8.157458], [9.442569, 3.31643, 8.157458], [8.041267, -0.856735, 6.253515], [7.485189, 3.123994, 6.256653], [9.754584, 1.409851, 5.89261], [3.6664, 2.481567, 6.256653], [3.110322, 6.462295, 6.253515], [2.832113, 0.028848, 16.408985], [8.319476, 5.576712, 16.408985], [5.576316, -0.03895, 16.394226], [8.361654, -2.768938, 16.04353], [5.575273, 5.644511, 16.394226], [4.169978, 1.463989, 18.297024], [7.038831, -1.392407, 18.317682], [4.112759, 6.997967, 18.317682], [6.981611, 4.141572, 18.297024], [4.182865, -1.376009, 18.382095], [5.575795, 2.80278, 0.015311], [5.581349, 5.567972, 0.015311], [2.731955, 0.001538, 0.015311], [8.419635, 5.604023, 0.015311], [5.570241, 0.03759, 0.015311], [6.981611, 4.141572, 1.988341], [4.182865, -1.376009, 1.90327], [4.169978, 1.463989, 1.988341], [7.038831, -1.392407, 1.967683], [4.112759, 6.997967, 1.967683], [8.319476, 5.576712, 3.876381], [5.576316, -0.03895, 3.891139], [5.575795, 2.80278, 4.246648], [5.575273, 5.644511, 3.891139], [2.832113, 0.028848, 3.876381], [5.897008, 0.893386, 14.028712], [5.254581, 4.712176, 14.028712], [1.91628, 0.337309, 14.03185], [4.182865, -1.376009, 14.392755], [9.235309, 5.268253, 14.03185], [5.062144, 6.669555, 12.127907], [7.282499, 5.073551, 12.125522], [3.86909, 0.532011, 12.125522], [6.089446, -1.063995, 12.127907], [5.575795, 2.80278, 12.047935], [4.182865, -1.376009, 10.142683], [9.188041, 5.332784, 10.142683], [5.831552, 0.840534, 10.142683], [5.320037, 4.765026, 10.142683], [1.963548, 0.272776, 10.142683], [6.089446, -1.063995, 8.157458], [8.361654, -2.768938, 8.233033], [5.062144, 6.669555, 8.157458], [7.282499, 5.073551, 8.159843], [3.86909, 0.532011, 8.159843], [5.254581, 4.712176, 6.256653], [1.91628, 0.337309, 6.253515], [4.182865, -1.376009, 5.89261], [9.235309, 5.268253, 6.253515], [5.897008, 0.893386, 6.256653]]}, "relaxed_by_dft_angstrom": {"symbols": ["Pt", "Pt", "Pt", "Pt", "Pt", "Pt", "Pt", "Pt", "Pt", "Pt", "Cu", "Pt", "Pt", "Pt", "Pt", "Pt", "Pt", "Pt", "Pt", "Pt", "Pt", "Pt", "Pt", "Pt", "Pt", "Pt", "Pt", "Pt", "Pt", "Pt", "Pt", "Pt", "Pt", "Pt", "Pt", "Pt", "Pt", "Pt", "Pt", "Pt", "Pt", "Pt", "Pt", "Pt", "Pt", "Pt", "Pt", "Pt", "Pt", "Pt", "Pt", "Pt", "Pt", "Pt", "Pt", "Pt", "Pt", "Pt", "Pt", "Pt", "Pt", "Pt", "Pt", "Pt", "Pt", "Pt", "Pt", "Pt", "Pt", "Pt", "Pt", "Pt", "Pt", "Pt", "Pt", "Pt", "Pt", "Pt", "Pt", "Pt", "Pt", "Pt", "Pt", "Pt", "Pt", "Pt", "Pt", "Pt", "Pt", "Pt", "Pt", "Pt", "Pt", "Pt", "Pt", "Pt", "Pt", "Pt", "Pt", "Pt"], "cell": [[8.357578, -2.785859, 0.0], [2.785859, 8.357578, 0.0], [0.0, 0.0, 20.254744]], "positions": [[8.406832, 2.801306, 16.397533], [2.744757, 2.804254, 16.397533], [2.798854, 5.548026, 16.410633], [5.575795, 2.80278, 16.033652], [8.352736, 0.057534, 16.410633], [9.769838, 4.269635, 18.319388], [4.230718, 4.205127, 18.300182], [6.920871, 1.400434, 18.300182], [1.381751, 1.335926, 18.319388], [1.397006, 4.19571, 18.384526], [8.361654, -2.768938, 0.015311], [8.390644, -0.047012, 0.015311], [8.338252, 2.808391, 0.015311], [2.813337, 2.79717, 0.015311], [2.760946, 5.652573, 0.015311], [1.381751, 1.335926, 1.965977], [9.754584, 1.409851, 1.900839], [9.769838, 4.269635, 1.965977], [4.230718, 4.205127, 1.985183], [6.920871, 1.400434, 1.985183], [2.744757, 2.804254, 3.887832], [2.798854, 5.548026, 3.874732], [8.361654, -2.768938, 4.239785], [8.352736, 0.057534, 3.874732], [8.406832, 2.801306, 3.887832], [3.104513, 6.460218, 14.031811], [8.047076, -0.854657, 14.031811], [7.488395, 3.12577, 14.026853], [9.754584, 1.409851, 14.394559], [3.663194, 2.47979, 14.026853], [7.848173, 1.097895, 12.125542], [1.708303, 2.286687, 12.127623], [9.443286, 3.318874, 12.127623], [3.303416, 4.507666, 12.125542], [8.361654, -2.768938, 12.050513], [9.754584, 1.409851, 10.142683], [3.613816, 2.547255, 10.142683], [3.045034, 6.413899, 10.142683], [8.106555, -0.808338, 10.142683], [7.537773, 3.058305, 10.142683], [3.303416, 4.507666, 8.159824], [5.575795, 2.80278, 8.236089], [7.848173, 1.097895, 8.159824], [1.708303, 2.286687, 8.157742], [9.443286, 3.318874, 8.157742], [8.047076, -0.854657, 6.253555], [7.488395, 3.12577, 6.258513], [9.754584, 1.409851, 5.890807], [3.663194, 2.47979, 6.258513], [3.104513, 6.460218, 6.253555], [2.830549, 0.025839, 16.410633], [8.32104, 5.579721, 16.410633], [5.574321, -0.028257, 16.397533], [8.361654, -2.768938, 16.04558], [5.577268, 5.633818, 16.397533], [4.173448, 1.457704, 18.300182], [7.042649, -1.391263, 18.319388], [4.10894, 6.996824, 18.319388], [6.978141, 4.147857, 18.300182], [4.182865, -1.376009, 18.384526], [5.575795, 2.80278, 0.015311], [5.570184, 5.565238, 0.015311], [2.726002, -0.012069, 0.015311], [8.425587, 5.617629, 0.015311], [5.581405, 0.040323, 0.015311], [6.978141, 4.147857, 1.985183], [4.182865, -1.376009, 1.900839], [4.173448, 1.457704, 1.985183], [7.042649, -1.391263, 1.965977], [4.10894, 6.996824, 1.965977], [8.32104, 5.579721, 3.874732], [5.574321, -0.028257, 3.887832], [5.575795, 2.80278, 4.251713], [5.577268, 5.633818, 3.887832], [2.830549, 0.025839, 3.874732], [5.898785, 0.89018, 14.026853], [5.252805, 4.715381, 14.026853], [1.918357, 0.331499, 14.031811], [4.182865, -1.376009, 14.394559], [9.233232, 5.274062, 14.031811], [5.059701, 6.670272, 12.127623], [7.28068, 5.075159, 12.125542], [3.870909, 0.530402, 12.125542], [6.091888, -1.064711, 12.127623], [5.575795, 2.80278, 12.049277], [4.182865, -1.376009, 10.142683], [9.186913, 5.333541, 10.142683], [5.83132, 0.840802, 10.142683], [5.32027, 4.764759, 10.142683], [1.964676, 0.27202, 10.142683], [6.091888, -1.064711, 8.157742], [8.361654, -2.768938, 8.234853], [5.059701, 6.670272, 8.157742], [7.28068, 5.075159, 8.159824], [3.870909, 0.530402, 8.159824], [5.252805, 4.715381, 6.258513], [1.918357, 0.331499, 6.253555], [4.182865, -1.376009, 5.890807], [9.233232, 5.274062, 6.253555], [5.898785, 0.89018, 6.258513]]}}, {"cell": "Σ5(100) twist boundary with one Cu", "site": "in place of one Pt, 0.0 Å from site 3, with like sites only 2.73 Å apart, 12 neighbours at 2.68–2.94 Å and the next at 3.87", "energy_from_the_grain_eV": -0.005, "k_mesh": [4, 4, 2], "energy_eV": -1247767.4825367592, "stress_GPa": [[3.001, -0.0036, -0.0582], [-0.0036, 2.956, 0.0209], [-0.0582, 0.0209, -0.4118]], "total_site_moment_bohr_magnetons": 0.0, "start_made_by": "relaxation in the learned potential PET-OMat", "start_angstrom": {"symbols": ["Pt", "Pt", "Pt", "Pt", "Pt", "Pt", "Pt", "Pt", "Pt", "Pt", "Pt", "Pt", "Pt", "Pt", "Pt", "Pt", "Pt", "Pt", "Pt", "Pt", "Pt", "Pt", "Pt", "Pt", "Pt", "Pt", "Pt", "Pt", "Pt", "Pt", "Pt", "Pt", "Pt", "Pt", "Pt", "Pt", "Pt", "Pt", "Pt", "Pt", "Pt", "Pt", "Pt", "Pt", "Pt", "Pt", "Pt", "Pt", "Pt", "Pt", "Pt", "Pt", "Pt", "Pt", "Pt", "Pt", "Pt", "Pt", "Pt", "Pt", "Pt", "Pt", "Pt", "Pt", "Pt", "Pt", "Pt", "Pt", "Cu", "Pt", "Pt", "Pt", "Pt", "Pt", "Pt", "Pt", "Pt", "Pt", "Pt", "Pt", "Pt", "Pt", "Pt", "Pt", "Pt", "Pt", "Pt", "Pt", "Pt", "Pt", "Pt", "Pt", "Pt", "Pt", "Pt", "Pt", "Pt", "Pt", "Pt", "Pt"], "cell": [[8.357578, -2.785859, 0.0], [2.785859, 8.357578, 0.0], [0.0, 0.0, 20.254744]], "positions": [[8.409925, 2.812568, 16.396641], [2.724444, 2.794007, 16.393307], [2.784843, 5.534549, 16.395388], [5.571166, 2.80315, 16.039977], [8.343568, 0.079087, 16.394365], [9.741501, 4.260297, 18.304983], [4.225387, 4.197159, 18.301127], [6.904505, 1.399225, 18.306602], [1.38026, 1.357773, 18.307948], [1.394048, 4.206236, 18.373573], [8.330348, -2.749466, 0.042459], [8.34434, -0.017279, 0.037114], [8.330439, 2.79486, 0.028556], [2.787202, 2.811653, 0.028897], [2.763107, 5.624329, 0.030807], [1.333342, 1.352715, 2.004028], [9.740407, 1.403864, 1.921846], [9.741785, 4.296059, 2.00287], [4.229487, 4.197052, 1.998527], [6.90723, 1.377745, 1.990018], [2.703606, 2.789079, 3.889836], [2.791591, 5.535505, 3.888926], [8.349438, -2.759695, 4.237214], [8.320425, 0.052562, 3.865048], [8.420184, 2.803864, 3.883337], [3.123326, 6.464176, 14.031715], [8.046403, -0.861438, 14.027359], [7.491138, 3.125461, 14.025236], [9.758168, 1.407993, 14.387458], [3.674839, 2.480207, 14.029373], [7.85639, 1.095395, 12.123281], [1.719604, 2.287172, 12.124312], [9.452395, 3.314005, 12.125505], [3.313552, 4.507243, 12.12483], [8.369432, -2.771431, 12.04823], [9.765529, 1.406955, 10.140137], [3.627063, 2.544332, 10.139039], [3.05631, 6.412844, 10.141299], [8.115697, -0.810577, 10.139745], [7.547061, 3.05689, 10.138842], [3.319051, 4.505552, 8.158443], [5.587022, 2.798012, 8.227997], [7.861331, 1.093174, 8.155099], [1.724909, 2.284913, 8.154114], [9.452961, 3.316722, 8.156764], [8.058247, -0.856336, 6.247124], [7.495605, 3.125353, 6.252212], [9.769367, 1.417299, 5.909818], [3.680098, 2.479024, 6.242611], [3.121688, 6.462754, 6.257533], [2.838217, 0.030076, 16.399906], [8.29333, 5.577625, 16.391649], [5.574539, -0.03837, 16.394089], [8.359176, -2.768048, 16.039869], [5.549277, 5.653934, 16.393414], [4.163139, 1.467036, 18.298891], [7.013185, -1.37393, 18.292666], [4.123524, 6.978573, 18.301218], [6.953316, 4.13357, 18.290424], [4.180823, -1.374437, 18.38024], [5.565526, 2.794434, 0.025617], [5.585173, 5.567667, 0.023741], [2.753306, 0.009179, 0.03707], [8.382298, 5.612824, 0.033103], [5.569116, 0.02261, 0.040318], [6.967756, 4.146685, 2.000694], [4.203081, -1.374832, 1.919117], [4.174318, 1.466891, 1.999101], [6.997249, -1.380812, 1.991979], [4.112637, 6.984048, 1.995412], [8.320874, 5.595383, 3.873887], [5.586746, -0.049401, 3.865137], [5.582286, 2.795707, 4.240872], [5.566736, 5.656531, 3.88662], [2.836749, 0.030189, 3.876614], [5.905186, 0.891787, 14.027693], [5.264893, 4.711687, 14.026584], [1.921723, 0.33877, 14.026108], [4.185786, -1.376913, 14.382428], [9.244785, 5.265732, 14.028639], [5.071044, 6.668173, 12.122053], [7.291346, 5.072703, 12.120112], [3.879993, 0.530652, 12.1218], [6.098473, -1.064471, 12.122945], [5.58416, 2.801154, 12.046122], [4.194539, -1.376355, 10.137297], [9.197428, 5.330441, 10.138527], [5.844008, 0.840267, 10.137547], [5.329984, 4.762159, 10.137705], [1.975475, 0.272447, 10.138841], [6.101878, -1.063452, 8.150427], [8.371127, -2.768456, 8.231318], [5.074651, 6.669595, 8.156564], [7.293215, 5.074498, 8.153811], [3.884836, 0.529838, 8.150017], [5.266756, 4.713699, 6.251791], [1.922972, 0.332618, 6.25187], [4.200686, -1.372374, 5.881241], [9.246349, 5.267833, 6.24824], [5.917047, 0.888958, 6.241732]]}, "relaxed_by_dft_angstrom": {"symbols": ["Pt", "Pt", "Pt", "Pt", "Pt", "Pt", "Pt", "Pt", "Pt", "Pt", "Pt", "Pt", "Pt", "Pt", "Pt", "Pt", "Pt", "Pt", "Pt", "Pt", "Pt", "Pt", "Pt", "Pt", "Pt", "Pt", "Pt", "Pt", "Pt", "Pt", "Pt", "Pt", "Pt", "Pt", "Pt", "Pt", "Pt", "Pt", "Pt", "Pt", "Pt", "Pt", "Pt", "Pt", "Pt", "Pt", "Pt", "Pt", "Pt", "Pt", "Pt", "Pt", "Pt", "Pt", "Pt", "Pt", "Pt", "Pt", "Pt", "Pt", "Pt", "Pt", "Pt", "Pt", "Pt", "Pt", "Pt", "Pt", "Cu", "Pt", "Pt", "Pt", "Pt", "Pt", "Pt", "Pt", "Pt", "Pt", "Pt", "Pt", "Pt", "Pt", "Pt", "Pt", "Pt", "Pt", "Pt", "Pt", "Pt", "Pt", "Pt", "Pt", "Pt", "Pt", "Pt", "Pt", "Pt", "Pt", "Pt", "Pt"], "cell": [[8.357578, -2.785859, 0.0], [2.785859, 8.357578, 0.0], [0.0, 0.0, 20.254744]], "positions": [[8.409489, 2.81407, 16.395072], [2.72124, 2.795102, 16.390536], [2.784406, 5.540101, 16.391693], [5.569746, 2.801795, 16.037796], [8.340749, 0.078301, 16.396131], [9.742788, 4.258611, 18.305816], [4.22545, 4.195711, 18.294866], [6.911504, 1.398387, 18.309734], [1.37594, 1.362788, 18.311721], [1.400175, 4.210327, 18.36922], [8.32379, -2.747405, 0.049253], [8.342314, -0.018941, 0.043112], [8.335107, 2.795415, 0.027533], [2.789751, 2.809075, 0.026645], [2.76669, 5.623849, 0.027631], [1.327398, 1.354994, 2.007261], [9.74718, 1.398793, 1.922807], [9.743196, 4.286985, 2.007211], [4.229124, 4.194438, 1.995325], [6.921498, 1.373866, 1.986869], [2.711369, 2.786414, 3.891169], [2.796439, 5.534684, 3.888109], [8.344174, -2.755664, 4.22989], [8.326832, 0.056121, 3.871296], [8.418194, 2.804172, 3.878585], [3.120232, 6.465294, 14.029471], [8.047127, -0.858581, 14.027334], [7.489645, 3.121559, 14.024746], [9.753951, 1.409906, 14.382693], [3.670404, 2.482221, 14.027222], [7.854041, 1.095283, 12.122549], [1.716841, 2.285484, 12.123808], [9.451753, 3.314623, 12.125683], [3.313742, 4.505472, 12.124308], [8.366317, -2.770376, 12.048723], [9.766419, 1.406305, 10.140546], [3.626858, 2.541037, 10.138228], [3.054921, 6.413294, 10.142777], [8.113259, -0.809629, 10.139726], [7.546725, 3.055908, 10.138353], [3.319974, 4.503289, 8.160873], [5.587713, 2.79591, 8.226764], [7.862324, 1.09685, 8.154597], [1.723051, 2.283084, 8.154531], [9.455368, 3.318867, 8.157861], [8.06449, -0.85546, 6.248943], [7.499571, 3.122878, 6.249676], [9.778135, 1.422568, 5.913979], [3.682298, 2.47743, 6.245615], [3.116888, 6.463189, 6.254661], [2.831831, 0.030279, 16.402906], [8.297105, 5.580013, 16.393686], [5.572539, -0.035044, 16.398943], [8.358531, -2.764149, 16.041764], [5.552847, 5.651298, 16.389964], [4.165405, 1.468117, 18.297073], [7.008258, -1.377087, 18.297498], [4.126331, 6.979174, 18.300567], [6.95085, 4.134553, 18.287646], [4.180584, -1.370488, 18.3801], [5.569294, 2.792772, 0.024057], [5.586818, 5.567056, 0.020334], [2.75173, 0.012511, 0.03705], [8.382247, 5.614318, 0.0405], [5.576614, 0.018251, 0.046064], [6.967515, 4.154177, 1.997805], [4.197407, -1.369144, 1.92057], [4.184595, 1.466959, 1.999308], [6.992997, -1.387813, 2.007476], [4.114719, 6.98307, 1.993946], [8.326029, 5.603716, 3.875811], [5.585805, -0.04632, 3.859846], [5.586555, 2.79412, 4.233652], [5.56958, 5.646155, 3.88743], [2.833045, 0.0274, 3.87374], [5.901052, 0.889485, 14.029942], [5.26602, 4.713047, 14.023535], [1.921169, 0.336859, 14.027528], [4.184892, -1.376038, 14.383973], [9.239663, 5.268629, 14.028146], [5.068876, 6.670889, 12.121961], [7.287264, 5.071293, 12.118168], [3.880181, 0.530407, 12.122476], [6.096319, -1.066499, 12.124105], [5.583709, 2.799561, 12.045855], [4.192575, -1.37541, 10.136602], [9.193973, 5.330699, 10.138031], [5.843933, 0.837889, 10.136618], [5.328001, 4.761722, 10.137152], [1.973845, 0.273071, 10.138767], [6.102407, -1.065797, 8.148373], [8.369579, -2.768154, 8.232038], [5.069956, 6.672436, 8.155927], [7.28788, 5.072833, 8.154335], [3.887088, 0.527833, 8.147541], [5.268004, 4.712244, 6.254099], [1.921107, 0.331768, 6.24951], [4.19368, -1.368713, 5.885867], [9.241344, 5.268859, 6.250476], [5.922142, 0.885514, 6.236821]]}}, {"cell": "Σ5(100) twist boundary with one Cu", "site": "in place of one Pt, 0.0 Å from site 1, with like sites only 2.56 Å apart, 10 neighbours at 2.50–2.85 Å and the next at 3.54", "energy_from_the_grain_eV": 0.275, "k_mesh": [4, 4, 2], "energy_eV": -1247767.2021557516, "stress_GPa": [[2.9026, -0.0431, 0.0768], [-0.0431, 2.9042, -0.0373], [0.0768, -0.0373, -0.3877]], "total_site_moment_bohr_magnetons": 0.0, "start_made_by": "relaxation in the learned potential PET-OMat", "start_angstrom": {"symbols": ["Pt", "Pt", "Pt", "Pt", "Pt", "Pt", "Pt", "Pt", "Pt", "Pt", "Pt", "Pt", "Pt", "Pt", "Pt", "Pt", "Pt", "Pt", "Pt", "Pt", "Pt", "Pt", "Pt", "Pt", "Pt", "Pt", "Pt", "Pt", "Pt", "Pt", "Pt", "Pt", "Pt", "Pt", "Pt", "Pt", "Pt", "Pt", "Pt", "Pt", "Pt", "Pt", "Pt", "Pt", "Pt", "Pt", "Pt", "Pt", "Pt", "Pt", "Pt", "Pt", "Pt", "Pt", "Pt", "Pt", "Pt", "Pt", "Pt", "Pt", "Pt", "Pt", "Pt", "Pt", "Pt", "Pt", "Pt", "Pt", "Pt", "Pt", "Pt", "Pt", "Pt", "Pt", "Pt", "Pt", "Pt", "Pt", "Pt", "Pt", "Pt", "Pt", "Pt", "Pt", "Pt", "Pt", "Pt", "Pt", "Pt", "Pt", "Pt", "Pt", "Pt", "Pt", "Pt", "Pt", "Pt", "Pt", "Cu", "Pt"], "cell": [[8.357578, -2.785859, 0.0], [2.785859, 8.357578, 0.0], [0.0, 0.0, 20.254744]], "positions": [[8.426917, 2.810138, 16.38659], [2.738479, 2.791846, 16.389948], [2.80598, 5.52729, 16.387089], [5.579893, 2.800094, 16.031925], [8.361605, 0.071709, 16.390658], [9.760576, 4.248547, 18.292275], [4.246569, 4.195654, 18.293545], [6.923138, 1.40623, 18.292779], [1.408817, 1.351137, 18.296867], [1.405079, 4.194991, 18.370704], [8.366085, -2.77082, 0.025461], [8.380909, -0.005653, 0.022546], [8.349641, 2.792457, 0.025277], [2.822549, 2.814987, 0.022062], [2.78947, 5.611654, 0.023381], [1.40571, 1.356068, 2.000924], [9.765078, 1.413548, 1.926578], [9.758526, 4.254987, 2.015466], [4.252164, 4.197171, 2.006793], [6.923324, 1.403361, 2.007563], [2.731621, 2.7935, 3.902997], [2.818907, 5.533809, 3.907188], [8.322147, -2.765034, 4.285217], [8.36434, 0.074992, 3.908252], [8.432626, 2.816715, 3.908375], [3.10858, 6.467924, 14.022144], [8.032816, -0.858926, 14.023794], [7.481849, 3.125014, 14.023324], [9.753134, 1.408538, 14.373537], [3.663714, 2.479834, 14.0208], [7.840187, 1.099399, 12.113684], [1.700131, 2.286362, 12.117644], [9.431891, 3.319584, 12.114498], [3.29054, 4.51184, 12.119264], [8.354854, -2.769825, 12.038879], [9.740617, 1.409358, 10.13505], [3.606242, 2.550504, 10.134795], [3.026846, 6.420014, 10.125807], [8.092147, -0.812564, 10.123792], [7.532708, 3.069146, 10.120079], [3.279433, 4.525822, 8.14816], [5.568583, 2.812424, 8.23458], [7.84072, 1.095212, 8.143626], [1.699331, 2.287992, 8.160175], [9.421127, 3.349246, 8.113528], [8.019029, -0.880228, 6.257333], [7.452051, 3.133459, 6.251088], [9.749695, 1.456288, 5.910961], [3.656788, 2.48259, 6.268863], [3.093707, 6.503507, 6.25918], [2.853382, 0.02636, 16.385695], [8.309412, 5.57858, 16.390123], [5.594884, -0.041237, 16.385107], [8.364952, -2.771175, 16.033565], [5.57025, 5.644109, 16.385478], [4.191759, 1.463134, 18.292552], [7.030855, -1.375704, 18.293702], [4.13454, 6.977544, 18.291789], [6.978376, 4.137884, 18.291723], [4.18799, -1.376957, 18.36709], [5.587381, 2.800981, 0.023863], [5.597591, 5.564328, 0.022873], [2.775422, 0.003832, 0.021121], [8.389433, 5.598025, 0.020489], [5.57334, 0.035597, 0.022361], [6.986458, 4.14214, 2.012349], [4.19128, -1.377001, 1.927647], [4.192338, 1.461071, 2.005877], [7.027253, -1.383917, 2.009616], [4.135634, 6.981852, 2.008354], [8.343399, 5.55685, 3.969489], [5.598034, -0.070451, 3.903682], [5.57362, 2.79011, 4.254145], [5.59779, 5.651778, 3.899161], [2.848737, 0.026865, 3.902517], [5.890135, 0.89258, 14.013871], [5.249479, 4.710587, 14.0184], [1.911923, 0.342264, 14.018875], [4.180553, -1.376542, 14.379004], [9.235091, 5.267018, 14.020724], [5.056324, 6.668939, 12.116098], [7.276631, 5.076328, 12.116361], [3.868723, 0.528861, 12.113784], [6.088287, -1.064738, 12.112181], [5.571188, 2.809553, 12.039296], [4.183739, -1.383499, 10.126081], [9.177879, 5.330316, 10.123223], [5.830783, 0.850036, 10.13655], [5.296415, 4.767627, 10.140852], [1.964375, 0.271431, 10.141821], [6.080955, -1.093388, 8.127465], [8.342309, -2.768084, 8.218419], [5.053787, 6.6689, 8.15692], [7.283121, 5.07902, 8.127587], [3.868959, 0.527542, 8.163377], [5.243785, 4.710721, 6.252845], [1.902421, 0.346816, 6.25935], [4.193006, -1.394005, 5.913223], [9.239527, 5.269274, 6.299729], [5.880112, 0.872668, 6.263095]]}, "relaxed_by_dft_angstrom": {"symbols": ["Pt", "Pt", "Pt", "Pt", "Pt", "Pt", "Pt", "Pt", "Pt", "Pt", "Pt", "Pt", "Pt", "Pt", "Pt", "Pt", "Pt", "Pt", "Pt", "Pt", "Pt", "Pt", "Pt", "Pt", "Pt", "Pt", "Pt", "Pt", "Pt", "Pt", "Pt", "Pt", "Pt", "Pt", "Pt", "Pt", "Pt", "Pt", "Pt", "Pt", "Pt", "Pt", "Pt", "Pt", "Pt", "Pt", "Pt", "Pt", "Pt", "Pt", "Pt", "Pt", "Pt", "Pt", "Pt", "Pt", "Pt", "Pt", "Pt", "Pt", "Pt", "Pt", "Pt", "Pt", "Pt", "Pt", "Pt", "Pt", "Pt", "Pt", "Pt", "Pt", "Pt", "Pt", "Pt", "Pt", "Pt", "Pt", "Pt", "Pt", "Pt", "Pt", "Pt", "Pt", "Pt", "Pt", "Pt", "Pt", "Pt", "Pt", "Pt", "Pt", "Pt", "Pt", "Pt", "Pt", "Pt", "Pt", "Cu", "Pt"], "cell": [[8.357578, -2.785859, 0.0], [2.785859, 8.357578, 0.0], [0.0, 0.0, 20.254744]], "positions": [[8.420713, 2.811015, 16.387973], [2.735195, 2.79242, 16.389697], [2.801623, 5.529833, 16.389017], [5.579812, 2.802845, 16.029732], [8.356335, 0.07056, 16.389413], [9.758299, 4.248719, 18.291584], [4.244753, 4.19541, 18.29243], [6.922727, 1.406487, 18.294025], [1.403561, 1.355682, 18.2965], [1.404333, 4.197805, 18.369199], [8.36429, -2.770708, 0.024062], [8.378987, -0.004871, 0.022128], [8.347956, 2.794282, 0.024527], [2.822944, 2.815664, 0.018674], [2.789836, 5.611117, 0.022397], [1.402294, 1.358278, 1.999636], [9.7645, 1.410728, 1.924552], [9.759344, 4.250186, 2.015374], [4.247424, 4.194812, 2.006833], [6.921543, 1.401412, 2.006404], [2.726658, 2.794436, 3.906222], [2.81363, 5.53677, 3.903855], [8.312372, -2.765674, 4.283094], [8.362002, 0.069619, 3.908161], [8.424361, 2.806802, 3.902253], [3.102999, 6.466102, 14.023695], [8.038532, -0.859011, 14.019917], [7.48625, 3.125402, 14.020825], [9.752306, 1.406854, 14.373181], [3.662644, 2.480752, 14.023339], [7.839754, 1.102803, 12.110997], [1.70133, 2.283724, 12.119258], [9.43285, 3.322491, 12.111821], [3.286663, 4.510868, 12.123041], [8.358386, -2.769857, 12.036443], [9.742116, 1.410626, 10.133763], [3.607572, 2.552218, 10.138176], [3.028194, 6.419371, 10.12746], [8.093685, -0.809784, 10.123861], [7.536778, 3.075751, 10.115743], [3.281416, 4.52165, 8.146394], [5.571529, 2.812272, 8.235904], [7.841085, 1.10505, 8.145602], [1.698998, 2.287662, 8.161092], [9.430125, 3.357104, 8.100769], [8.023054, -0.874019, 6.261813], [7.458466, 3.135973, 6.247912], [9.756527, 1.459299, 5.911566], [3.659606, 2.479861, 6.268553], [3.10366, 6.500528, 6.256442], [2.846596, 0.02478, 16.390117], [8.307347, 5.578939, 16.389445], [5.589624, -0.037908, 16.386255], [8.362295, -2.769981, 16.033749], [5.568658, 5.642035, 16.387608], [4.191065, 1.462579, 18.290892], [7.025937, -1.376951, 18.292926], [4.133994, 6.979929, 18.2936], [6.974571, 4.140292, 18.293095], [4.187001, -1.375146, 18.368449], [5.585008, 2.798415, 0.024242], [5.597889, 5.565051, 0.022637], [2.775478, 0.007159, 0.021742], [8.387927, 5.596141, 0.023267], [5.571769, 0.034053, 0.0244], [6.981818, 4.143064, 2.014778], [4.19193, -1.37848, 1.933663], [4.189241, 1.459635, 2.010926], [7.024969, -1.388337, 2.011354], [4.139174, 6.981238, 2.004597], [8.352798, 5.548179, 3.976449], [5.591148, -0.072194, 3.905403], [5.570828, 2.783316, 4.249375], [5.592071, 5.643468, 3.898277], [2.838904, 0.020569, 3.905054], [5.89403, 0.891504, 14.013816], [5.250057, 4.714483, 14.019226], [1.914439, 0.334739, 14.020193], [4.184193, -1.376491, 14.379129], [9.234881, 5.270949, 14.020092], [5.056201, 6.670105, 12.11803], [7.275728, 5.077504, 12.115324], [3.875418, 0.528804, 12.118713], [6.092636, -1.068554, 12.110612], [5.571264, 2.816802, 12.043284], [4.188928, -1.384703, 10.126922], [9.179975, 5.330042, 10.117917], [5.834433, 0.852429, 10.139976], [5.296434, 4.768803, 10.142007], [1.971598, 0.272128, 10.144164], [6.084855, -1.096965, 8.122933], [8.343731, -2.767742, 8.216072], [5.052538, 6.670353, 8.160507], [7.285173, 5.083553, 8.117495], [3.875403, 0.527645, 8.167239], [5.251699, 4.70574, 6.254814], [1.902522, 0.348947, 6.264376], [4.19153, -1.400338, 5.915525], [9.253716, 5.280036, 6.294294], [5.881046, 0.869777, 6.264279]]}}], "run_times": ["r²SCAN equation of state in the DFT code (1 atoms): 10 s on 16 vCPUs (Intel Xeon).", "vibrations with the learned potential PET-OMat (108 atoms): 93 s on 16 vCPUs (AMD EPYC).", "search for sites, and vibrations, with the learned potential PET-OMat, 4 runs (88 to 108 atoms): 129 to 263 s each on 16 vCPUs (AMD EPYC).", "r²SCAN relaxation, 13 runs (88 to 108 atoms): 51 to 689 s each on 16 vCPUs (AMD EPYC, Intel Xeon).", "search for the boundary's structure with the learned potential PET-OMat, 3 runs (88 to 100 atoms): 73 to 100 s each on 16 vCPUs (AMD EPYC).", "r²SCAN relaxation, 2 runs (100 atoms): 408 to 415 s each on 60 vCPUs (AMD EPYC)."]}